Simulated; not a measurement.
{"series": "XPS shifts: added H atoms in amorphous In–Ga–Zn oxides in which Zn is 1/2 of the cations", "what_changes": "how much of the rest is Ga, in place of In, and the rate of cooling where the members' names differ in it", "about": "These values are gathered from the members' own records, and the series may have further members that aren't given here. A pair of members is compared in the methods that have both. The methods disagree on it if two put it in opposite orders, each by more than any stated margin, and it's otherwise too close to tell if one is within that margin. Signs are counted likewise. A percentage is null where the mean size is within the margin. Agreement between methods doesn't show that they're right.", "quantities": [{"quantity": "the mean over a film of the In 3d shift of a metal with a share of the trapped electrons at charge −1 (with two electrons trapped on metals), with the hole, in eV", "methods_and_checks": ["Plane-wave PAW DFT in VASP 6.6.1, with the potentials In_d, Ga_d_GW, Zn, O and H, at 450 eV, in a periodic amorphous cell of about 72 metal atoms, made self-consistent at the one k-point (¼, ¼, ¼). Each run begins with a rough one in PBEsol, which in a charged cell gives a BRMIX warning, as it starts from neutral atoms. Every run is a single point at a structure that r²SCAN relaxed in our DFT code, in a cell that a learned potential had quenched. A defect's structure is a minimum from a search about one site. It needn't be the lowest there, nor its charge the stable one. The cell has one defect for about 100 O, and a uniform background cancels any charge. Its O are matched to the perfect film's by the least movement, which also names any vacant site, and a distance from the defect is from the nearest of that site and its H. r²SCAN and LAK are meta-GGAs, and HSE06 is a screened hybrid. A shift is a core electron's binding energy, as XPS sees it, less its element's mean in the perfect cell. An initial-state shift has no hole, and is that of the depth of r²SCAN's 1s level, for the metals too. A shift with the hole comes from the cost in total energy of taking an electron from one atom's O 1s, In 3d, Ga 2p or Zn 2p shell and out of the cell, while the valence electrons relax, without spin, and the atoms and the other core electrons are held. That cost less the 1s level's depth is set against its mean over eight O, or two atoms of that metal, drawn at random from the perfect cell, and the difference is added to the initial-state shift. A defect's cell is aligned with the perfect one on the levels of the half of the atoms that lie furthest from the defect. The atoms described are any hydroxyl's O, the nearest metal to any H on metal and, where electrons are trapped, the nearby metal or pair of metals whose spheres gain most s electrons in r²SCAN. Beside an H, those must also match the metals that hold the electrons in our DFT code. If that leaves no O or no metal, the most changed one is added, which is that within 4 Å whose 1s level the defect moves most, up or down. In, Ga and Zn count as bonded to O within 2.65, 2.35 and 2.5 Å, and to H within 2.45, 2.2 and 2.25, and H to O within 1.3. An initial-state shift can have the wrong sign beside a defect: in our first 450 or so defects, r²SCAN's hole added 0.4 to 1.0 eV at a hydroxyl, and took 0.3 to 1.0 eV from a metal with trapped electrons, 0.2 ± 0.1 from a hydride's metal and 0.1 ± 0.2 from an O beside a vacancy. Beside a charged defect that was alone, with no free carriers, the shifts would be roughly 0.2 eV higher for each positive charge and lower for each negative one, which can be 100% of them, and that isn't added. The few drawn atoms leave the zero of the shifts with a hole unsure by about 0.04 eV, or 8% of a shift of 0.5 eV. In five defects' cells, a cutoff of 600 eV or four k-points moved r²SCAN's shifts by at most 0.01 eV, or 2% of their mean size. Between gases, such shifts were within about 5% of those of PySCF with all electrons, though each metal had only two or three gases. No larger cell was tried, and no second code has repeated a film. Against hydroxyls' measured O 1s shifts in eight crystalline hydroxides and oxyhydroxides, r²SCAN's were 14% (0.16 eV) off on average, mostly too small, which passes our bar of 25%. LAK's and HSE06's were 12% off. In amorphous InGaZnO₄, ZnGa₂O₄ and ZnAl₂O₄, seven separations of O 1s from a metal's line, less the same in that metal's own oxide, were 92% (0.23 eV) off in r²SCAN, which misses that bar, though the sources themselves scatter by 0.1 to 0.3 eV. The shifts of metal–metal bonds in GaSe and InSe had the right sign and were 33% too small, but are too few for a test. No shift at a vacancy or a hydride was checked. Sites with no such form, which can be most of them, give no value. Two sites that lead to one form count once, and a quantity is over those that have it in all its methods. The methods share their atoms, so they can agree on a difference that is only the sample's scatter."], "members": [{"member": "In:Ga:Zn = 1:0:1, cooled at 10 K/ps", "note": "Over 38 values, with a standard error of about 0.05. In 22, the form leaves a lasting rearrangement of the film. In 38, the form is of a sort that in HSE06 is almost never as stable as charge +1, except in Ga-rich films with no In. In 31, the form is shallow in r²SCAN, and may ionise in a larger cell. In 7, the form lies over another that a wider search found at its site. In 2, the form relaxes to another structure in HSE06.", "r²SCAN": -0.37, "LAK": -0.41, "HSE06": -0.46}, {"member": "In:Ga:Zn = 5:1:6, cooled at 10 K/ps", "note": "Over 34 values, with a standard error of about 0.03. In 21, the form leaves a lasting rearrangement of the film. In 34, the form is of a sort that in HSE06 is almost never as stable as charge +1, except in Ga-rich films with no In. In 28, the form is shallow in r²SCAN, and may ionise in a larger cell. In 3, the form relaxes to another structure in HSE06. In 9, the form lies over another that a wider search found at its site.", "r²SCAN": -0.43, "LAK": -0.45, "HSE06": -0.49}, {"member": "In:Ga:Zn = 2:1:3, cooled at 10 K/ps", "note": "Over 29 values, with a standard error of about 0.06. In 18, the form leaves a lasting rearrangement of the film. In 29, the form is of a sort that in HSE06 is almost never as stable as charge +1, except in Ga-rich films with no In. In 13, the form is shallow in r²SCAN, and may ionise in a larger cell. In 4, the form lies over another that a wider search found at its site. In 2, the form relaxes to another structure in HSE06.", "r²SCAN": -0.43, "LAK": -0.44, "HSE06": -0.5}, {"member": "In:Ga:Zn = 1:1:2, cooled at 30 K/ps", "note": "Over 29 values, with a standard error of about 0.06. In 18, the form leaves a lasting rearrangement of the film. In 29, the form is of a sort that in HSE06 is almost never as stable as charge +1, except in Ga-rich films with no In. In 1, the form relaxes to another structure in HSE06. In 18, the form is shallow in r²SCAN, and may ionise in a larger cell. In 7, the form lies over another that a wider search found at its site.", "r²SCAN": -0.51, "LAK": -0.52, "HSE06": -0.59}], "agreement": {"margin": 0.09, "all methods": {"on_each_member's_sign": {"agree": 4, "disagree": 0}, "on_each_pair's_order": {"agree": 1, "disagree": 0, "too_close_to_tell": 5}}, "LAK against r²SCAN": {"on_each_member's_sign": {"agree": 4, "disagree": 0}, "on_each_pair's_order": {"agree": 1, "disagree": 0, "too_close_to_tell": 5}, "mean_difference": -0.02, "mean_absolute_difference_as_percent_of_the_mean_size": 4.6, "mean_absolute_difference_in_changes_between_members_as_percent_of_their_mean_size": null}, "HSE06 against r²SCAN": {"on_each_member's_sign": {"agree": 4, "disagree": 0}, "on_each_pair's_order": {"agree": 1, "disagree": 0, "too_close_to_tell": 5}, "mean_difference": -0.075, "mean_absolute_difference_as_percent_of_the_mean_size": 17.2, "mean_absolute_difference_in_changes_between_members_as_percent_of_their_mean_size": null}}}, {"quantity": "the mean over a film of the In 3d shift of the most changed metal within 4 Å at charge +1, with the hole, in eV", "methods_and_checks": ["Plane-wave PAW DFT in VASP 6.6.1, with the potentials In_d, Ga_d_GW, Zn, O and H, at 450 eV, in a periodic amorphous cell of about 72 metal atoms, made self-consistent at the one k-point (¼, ¼, ¼). Each run begins with a rough one in PBEsol, which in a charged cell gives a BRMIX warning, as it starts from neutral atoms. Every run is a single point at a structure that r²SCAN relaxed in our DFT code, in a cell that a learned potential had quenched. A defect's structure is a minimum from a search about one site. It needn't be the lowest there, nor its charge the stable one. The cell has one defect for about 100 O, and a uniform background cancels any charge. Its O are matched to the perfect film's by the least movement, which also names any vacant site, and a distance from the defect is from the nearest of that site and its H. r²SCAN and LAK are meta-GGAs, and HSE06 is a screened hybrid. A shift is a core electron's binding energy, as XPS sees it, less its element's mean in the perfect cell. An initial-state shift has no hole, and is that of the depth of r²SCAN's 1s level, for the metals too. A shift with the hole comes from the cost in total energy of taking an electron from one atom's O 1s, In 3d, Ga 2p or Zn 2p shell and out of the cell, while the valence electrons relax, without spin, and the atoms and the other core electrons are held. That cost less the 1s level's depth is set against its mean over eight O, or two atoms of that metal, drawn at random from the perfect cell, and the difference is added to the initial-state shift. A defect's cell is aligned with the perfect one on the levels of the half of the atoms that lie furthest from the defect. The atoms described are any hydroxyl's O, the nearest metal to any H on metal and, where electrons are trapped, the nearby metal or pair of metals whose spheres gain most s electrons in r²SCAN. Beside an H, those must also match the metals that hold the electrons in our DFT code. If that leaves no O or no metal, the most changed one is added, which is that within 4 Å whose 1s level the defect moves most, up or down. In, Ga and Zn count as bonded to O within 2.65, 2.35 and 2.5 Å, and to H within 2.45, 2.2 and 2.25, and H to O within 1.3. An initial-state shift can have the wrong sign beside a defect: in our first 450 or so defects, r²SCAN's hole added 0.4 to 1.0 eV at a hydroxyl, and took 0.3 to 1.0 eV from a metal with trapped electrons, 0.2 ± 0.1 from a hydride's metal and 0.1 ± 0.2 from an O beside a vacancy. Beside a charged defect that was alone, with no free carriers, the shifts would be roughly 0.2 eV higher for each positive charge and lower for each negative one, which can be 100% of them, and that isn't added. The few drawn atoms leave the zero of the shifts with a hole unsure by about 0.04 eV, or 8% of a shift of 0.5 eV. In five defects' cells, a cutoff of 600 eV or four k-points moved r²SCAN's shifts by at most 0.01 eV, or 2% of their mean size. Between gases, such shifts were within about 5% of those of PySCF with all electrons, though each metal had only two or three gases. No larger cell was tried, and no second code has repeated a film. Against hydroxyls' measured O 1s shifts in eight crystalline hydroxides and oxyhydroxides, r²SCAN's were 14% (0.16 eV) off on average, mostly too small, which passes our bar of 25%. LAK's and HSE06's were 12% off. In amorphous InGaZnO₄, ZnGa₂O₄ and ZnAl₂O₄, seven separations of O 1s from a metal's line, less the same in that metal's own oxide, were 92% (0.23 eV) off in r²SCAN, which misses that bar, though the sources themselves scatter by 0.1 to 0.3 eV. The shifts of metal–metal bonds in GaSe and InSe had the right sign and were 33% too small, but are too few for a test. No shift at a vacancy or a hydride was checked. Sites with no such form, which can be most of them, give no value. Two sites that lead to one form count once, and a quantity is over those that have it in all its methods. The methods share their atoms, so they can agree on a difference that is only the sample's scatter."], "members": [{"member": "In:Ga:Zn = 1:0:1, cooled at 10 K/ps", "note": "Over 14 values, with a standard error of about 0.04. In 7, the form leaves a lasting rearrangement of the film. In 1, the form lies over another that a wider search found at its site.", "r²SCAN": 0.22, "LAK": 0.23, "HSE06": 0.23}, {"member": "In:Ga:Zn = 5:1:6, cooled at 10 K/ps", "note": "Over 13 values, with a standard error of about 0.08. In 3, the form leaves a lasting rearrangement of the film. In 3, the form lies over another that a wider search found at its site.", "r²SCAN": 0.37, "LAK": 0.38, "HSE06": 0.41}, {"member": "In:Ga:Zn = 2:1:3, cooled at 10 K/ps", "note": "Over 12 values, with a standard error of about 0.10. In 1, the form lies over another that a wider search found at its site. In 2, the form leaves a lasting rearrangement of the film.", "HSE06": 0.23}, {"member": "In:Ga:Zn = 1:1:2, cooled at 30 K/ps", "note": "Over 6 values, with a standard error of about 0.10. In 2, the form leaves a lasting rearrangement of the film.", "r²SCAN": 0.13}]}, {"quantity": "the mean over a film of the In 3d shift of the nearest metal to an H on metal at charge −1, with the hole, in eV", "methods_and_checks": ["Plane-wave PAW DFT in VASP 6.6.1, with the potentials In_d, Ga_d_GW, Zn, O and H, at 450 eV, in a periodic amorphous cell of about 72 metal atoms, made self-consistent at the one k-point (¼, ¼, ¼). Each run begins with a rough one in PBEsol, which in a charged cell gives a BRMIX warning, as it starts from neutral atoms. Every run is a single point at a structure that r²SCAN relaxed in our DFT code, in a cell that a learned potential had quenched. A defect's structure is a minimum from a search about one site. It needn't be the lowest there, nor its charge the stable one. The cell has one defect for about 100 O, and a uniform background cancels any charge. Its O are matched to the perfect film's by the least movement, which also names any vacant site, and a distance from the defect is from the nearest of that site and its H. r²SCAN and LAK are meta-GGAs, and HSE06 is a screened hybrid. A shift is a core electron's binding energy, as XPS sees it, less its element's mean in the perfect cell. An initial-state shift has no hole, and is that of the depth of r²SCAN's 1s level, for the metals too. A shift with the hole comes from the cost in total energy of taking an electron from one atom's O 1s, In 3d, Ga 2p or Zn 2p shell and out of the cell, while the valence electrons relax, without spin, and the atoms and the other core electrons are held. That cost less the 1s level's depth is set against its mean over eight O, or two atoms of that metal, drawn at random from the perfect cell, and the difference is added to the initial-state shift. A defect's cell is aligned with the perfect one on the levels of the half of the atoms that lie furthest from the defect. The atoms described are any hydroxyl's O, the nearest metal to any H on metal and, where electrons are trapped, the nearby metal or pair of metals whose spheres gain most s electrons in r²SCAN. Beside an H, those must also match the metals that hold the electrons in our DFT code. If that leaves no O or no metal, the most changed one is added, which is that within 4 Å whose 1s level the defect moves most, up or down. In, Ga and Zn count as bonded to O within 2.65, 2.35 and 2.5 Å, and to H within 2.45, 2.2 and 2.25, and H to O within 1.3. An initial-state shift can have the wrong sign beside a defect: in our first 450 or so defects, r²SCAN's hole added 0.4 to 1.0 eV at a hydroxyl, and took 0.3 to 1.0 eV from a metal with trapped electrons, 0.2 ± 0.1 from a hydride's metal and 0.1 ± 0.2 from an O beside a vacancy. Beside a charged defect that was alone, with no free carriers, the shifts would be roughly 0.2 eV higher for each positive charge and lower for each negative one, which can be 100% of them, and that isn't added. The few drawn atoms leave the zero of the shifts with a hole unsure by about 0.04 eV, or 8% of a shift of 0.5 eV. In five defects' cells, a cutoff of 600 eV or four k-points moved r²SCAN's shifts by at most 0.01 eV, or 2% of their mean size. Between gases, such shifts were within about 5% of those of PySCF with all electrons, though each metal had only two or three gases. No larger cell was tried, and no second code has repeated a film. Against hydroxyls' measured O 1s shifts in eight crystalline hydroxides and oxyhydroxides, r²SCAN's were 14% (0.16 eV) off on average, mostly too small, which passes our bar of 25%. LAK's and HSE06's were 12% off. In amorphous InGaZnO₄, ZnGa₂O₄ and ZnAl₂O₄, seven separations of O 1s from a metal's line, less the same in that metal's own oxide, were 92% (0.23 eV) off in r²SCAN, which misses that bar, though the sources themselves scatter by 0.1 to 0.3 eV. The shifts of metal–metal bonds in GaSe and InSe had the right sign and were 33% too small, but are too few for a test. No shift at a vacancy or a hydride was checked. Sites with no such form, which can be most of them, give no value. Two sites that lead to one form count once, and a quantity is over those that have it in all its methods. The methods share their atoms, so they can agree on a difference that is only the sample's scatter."], "members": [{"member": "In:Ga:Zn = 1:0:1, cooled at 10 K/ps", "note": "Over 11 values, with a standard error of about 0.09. In 11, the form is of a sort that usually isn't the lowest at this charge. In 2, the form leaves a lasting rearrangement of the film. In 1, the form lies over another that a wider search found at its site. In 1, the form relaxes to another structure in HSE06."}, {"member": "In:Ga:Zn = 5:1:6, cooled at 10 K/ps", "note": "Over 9 values, with a standard error of about 0.07. In 9, the form is of a sort that usually isn't the lowest at this charge. In 2, the form leaves a lasting rearrangement of the film."}, {"member": "In:Ga:Zn = 2:1:3, cooled at 10 K/ps", "note": "Over 6 values, with a standard error of about 0.05. In 3, the form leaves a lasting rearrangement of the film. In 6, the form is of a sort that usually isn't the lowest at this charge."}]}, {"quantity": "the mean over a film of the O 1s shift of a hydroxyl's O at charge +1, with the hole, in eV", "methods_and_checks": ["Plane-wave PAW DFT in VASP 6.6.1, with the potentials In_d, Ga_d_GW, Zn, O and H, at 450 eV, in a periodic amorphous cell of about 72 metal atoms, made self-consistent at the one k-point (¼, ¼, ¼). Each run begins with a rough one in PBEsol, which in a charged cell gives a BRMIX warning, as it starts from neutral atoms. Every run is a single point at a structure that r²SCAN relaxed in our DFT code, in a cell that a learned potential had quenched. A defect's structure is a minimum from a search about one site. It needn't be the lowest there, nor its charge the stable one. The cell has one defect for about 100 O, and a uniform background cancels any charge. Its O are matched to the perfect film's by the least movement, which also names any vacant site, and a distance from the defect is from the nearest of that site and its H. r²SCAN and LAK are meta-GGAs, and HSE06 is a screened hybrid. A shift is a core electron's binding energy, as XPS sees it, less its element's mean in the perfect cell. An initial-state shift has no hole, and is that of the depth of r²SCAN's 1s level, for the metals too. A shift with the hole comes from the cost in total energy of taking an electron from one atom's O 1s, In 3d, Ga 2p or Zn 2p shell and out of the cell, while the valence electrons relax, without spin, and the atoms and the other core electrons are held. That cost less the 1s level's depth is set against its mean over eight O, or two atoms of that metal, drawn at random from the perfect cell, and the difference is added to the initial-state shift. A defect's cell is aligned with the perfect one on the levels of the half of the atoms that lie furthest from the defect. The atoms described are any hydroxyl's O, the nearest metal to any H on metal and, where electrons are trapped, the nearby metal or pair of metals whose spheres gain most s electrons in r²SCAN. Beside an H, those must also match the metals that hold the electrons in our DFT code. If that leaves no O or no metal, the most changed one is added, which is that within 4 Å whose 1s level the defect moves most, up or down. In, Ga and Zn count as bonded to O within 2.65, 2.35 and 2.5 Å, and to H within 2.45, 2.2 and 2.25, and H to O within 1.3. An initial-state shift can have the wrong sign beside a defect: in our first 450 or so defects, r²SCAN's hole added 0.4 to 1.0 eV at a hydroxyl, and took 0.3 to 1.0 eV from a metal with trapped electrons, 0.2 ± 0.1 from a hydride's metal and 0.1 ± 0.2 from an O beside a vacancy. Beside a charged defect that was alone, with no free carriers, the shifts would be roughly 0.2 eV higher for each positive charge and lower for each negative one, which can be 100% of them, and that isn't added. The few drawn atoms leave the zero of the shifts with a hole unsure by about 0.04 eV, or 8% of a shift of 0.5 eV. In five defects' cells, a cutoff of 600 eV or four k-points moved r²SCAN's shifts by at most 0.01 eV, or 2% of their mean size. Between gases, such shifts were within about 5% of those of PySCF with all electrons, though each metal had only two or three gases. No larger cell was tried, and no second code has repeated a film. Against hydroxyls' measured O 1s shifts in eight crystalline hydroxides and oxyhydroxides, r²SCAN's were 14% (0.16 eV) off on average, mostly too small, which passes our bar of 25%. LAK's and HSE06's were 12% off. In amorphous InGaZnO₄, ZnGa₂O₄ and ZnAl₂O₄, seven separations of O 1s from a metal's line, less the same in that metal's own oxide, were 92% (0.23 eV) off in r²SCAN, which misses that bar, though the sources themselves scatter by 0.1 to 0.3 eV. The shifts of metal–metal bonds in GaSe and InSe had the right sign and were 33% too small, but are too few for a test. No shift at a vacancy or a hydride was checked. Sites with no such form, which can be most of them, give no value. Two sites that lead to one form count once, and a quantity is over those that have it in all its methods. The methods share their atoms, so they can agree on a difference that is only the sample's scatter."], "members": [{"member": "In:Ga:Zn = 1:0:1, cooled at 10 K/ps", "note": "Over 28 values, with a standard error of about 0.07. In 11, the form leaves a lasting rearrangement of the film. In 1, the form relaxes to another structure in HSE06. In 1, the form lies over another that a wider search found at its site.", "r²SCAN": 1.51, "LAK": 1.65, "HSE06": 1.53}, {"member": "In:Ga:Zn = 5:1:6, cooled at 10 K/ps", "note": "Over 30 values, with a standard error of about 0.07. In 6, the form leaves a lasting rearrangement of the film. In 3, the form lies over another that a wider search found at its site. In 1, the form relaxes to another structure in HSE06.", "r²SCAN": 1.56, "LAK": 1.71, "HSE06": 1.59}, {"member": "In:Ga:Zn = 2:1:3, cooled at 10 K/ps", "note": "Over 29 values, with a standard error of about 0.07. In 3, the form lies over another that a wider search found at its site. In 11, the form leaves a lasting rearrangement of the film.", "r²SCAN": 1.4, "LAK": 1.54, "HSE06": 1.42}, {"member": "In:Ga:Zn = 1:1:2, cooled at 30 K/ps", "note": "Over 34 values, with a standard error of about 0.07. In 3, the form lies over another that a wider search found at its site. In 7, the form leaves a lasting rearrangement of the film.", "r²SCAN": 1.53, "LAK": 1.67, "HSE06": 1.57}, {"member": "In:Ga:Zn = 0:1:1, cooled at 10 K/ps", "note": "Over 32 values, with a standard error of about 0.06. In 12, the form leaves a lasting rearrangement of the film. In 2, the form lies over another that a wider search found at its site.", "r²SCAN": 1.47, "LAK": 1.59, "HSE06": 1.5}], "agreement": {"margin": 0.11, "all methods": {"on_each_member's_sign": {"agree": 5, "disagree": 0}, "on_each_pair's_order": {"agree": 2, "disagree": 0, "too_close_to_tell": 8}}, "LAK against r²SCAN": {"on_each_member's_sign": {"agree": 5, "disagree": 0}, "on_each_pair's_order": {"agree": 2, "disagree": 0, "too_close_to_tell": 8}, "mean_difference": 0.138, "mean_absolute_difference_as_percent_of_the_mean_size": 9.2, "mean_absolute_difference_in_changes_between_members_as_percent_of_their_mean_size": null}, "HSE06 against r²SCAN": {"on_each_member's_sign": {"agree": 5, "disagree": 0}, "on_each_pair's_order": {"agree": 2, "disagree": 0, "too_close_to_tell": 8}, "mean_difference": 0.028, "mean_absolute_difference_as_percent_of_the_mean_size": 1.9, "mean_absolute_difference_in_changes_between_members_as_percent_of_their_mean_size": null}}}, {"quantity": "the mean over a film of the O 1s shift of a hydroxyl's O at charge −1 (with two electrons trapped on metals), with the hole, in eV", "methods_and_checks": ["Plane-wave PAW DFT in VASP 6.6.1, with the potentials In_d, Ga_d_GW, Zn, O and H, at 450 eV, in a periodic amorphous cell of about 72 metal atoms, made self-consistent at the one k-point (¼, ¼, ¼). Each run begins with a rough one in PBEsol, which in a charged cell gives a BRMIX warning, as it starts from neutral atoms. Every run is a single point at a structure that r²SCAN relaxed in our DFT code, in a cell that a learned potential had quenched. A defect's structure is a minimum from a search about one site. It needn't be the lowest there, nor its charge the stable one. The cell has one defect for about 100 O, and a uniform background cancels any charge. Its O are matched to the perfect film's by the least movement, which also names any vacant site, and a distance from the defect is from the nearest of that site and its H. r²SCAN and LAK are meta-GGAs, and HSE06 is a screened hybrid. A shift is a core electron's binding energy, as XPS sees it, less its element's mean in the perfect cell. An initial-state shift has no hole, and is that of the depth of r²SCAN's 1s level, for the metals too. A shift with the hole comes from the cost in total energy of taking an electron from one atom's O 1s, In 3d, Ga 2p or Zn 2p shell and out of the cell, while the valence electrons relax, without spin, and the atoms and the other core electrons are held. That cost less the 1s level's depth is set against its mean over eight O, or two atoms of that metal, drawn at random from the perfect cell, and the difference is added to the initial-state shift. A defect's cell is aligned with the perfect one on the levels of the half of the atoms that lie furthest from the defect. The atoms described are any hydroxyl's O, the nearest metal to any H on metal and, where electrons are trapped, the nearby metal or pair of metals whose spheres gain most s electrons in r²SCAN. Beside an H, those must also match the metals that hold the electrons in our DFT code. If that leaves no O or no metal, the most changed one is added, which is that within 4 Å whose 1s level the defect moves most, up or down. In, Ga and Zn count as bonded to O within 2.65, 2.35 and 2.5 Å, and to H within 2.45, 2.2 and 2.25, and H to O within 1.3. An initial-state shift can have the wrong sign beside a defect: in our first 450 or so defects, r²SCAN's hole added 0.4 to 1.0 eV at a hydroxyl, and took 0.3 to 1.0 eV from a metal with trapped electrons, 0.2 ± 0.1 from a hydride's metal and 0.1 ± 0.2 from an O beside a vacancy. Beside a charged defect that was alone, with no free carriers, the shifts would be roughly 0.2 eV higher for each positive charge and lower for each negative one, which can be 100% of them, and that isn't added. The few drawn atoms leave the zero of the shifts with a hole unsure by about 0.04 eV, or 8% of a shift of 0.5 eV. In five defects' cells, a cutoff of 600 eV or four k-points moved r²SCAN's shifts by at most 0.01 eV, or 2% of their mean size. Between gases, such shifts were within about 5% of those of PySCF with all electrons, though each metal had only two or three gases. No larger cell was tried, and no second code has repeated a film. Against hydroxyls' measured O 1s shifts in eight crystalline hydroxides and oxyhydroxides, r²SCAN's were 14% (0.16 eV) off on average, mostly too small, which passes our bar of 25%. LAK's and HSE06's were 12% off. In amorphous InGaZnO₄, ZnGa₂O₄ and ZnAl₂O₄, seven separations of O 1s from a metal's line, less the same in that metal's own oxide, were 92% (0.23 eV) off in r²SCAN, which misses that bar, though the sources themselves scatter by 0.1 to 0.3 eV. The shifts of metal–metal bonds in GaSe and InSe had the right sign and were 33% too small, but are too few for a test. No shift at a vacancy or a hydride was checked. Sites with no such form, which can be most of them, give no value. Two sites that lead to one form count once, and a quantity is over those that have it in all its methods. The methods share their atoms, so they can agree on a difference that is only the sample's scatter."], "members": [{"member": "In:Ga:Zn = 1:0:1, cooled at 10 K/ps", "note": "Over 30 values, with a standard error of about 0.08. In 16, the form leaves a lasting rearrangement of the film. In 30, the form is of a sort that in HSE06 is almost never as stable as charge +1, except in Ga-rich films with no In. In 24, the form is shallow in r²SCAN, and may ionise in a larger cell. In 6, the form lies over another that a wider search found at its site. In 1, the form relaxes to another structure in HSE06.", "r²SCAN": 1.06, "LAK": 1.18, "HSE06": 1.04}, {"member": "In:Ga:Zn = 5:1:6, cooled at 10 K/ps", "note": "Over 31 values, with a standard error of about 0.10. In 19, the form leaves a lasting rearrangement of the film. In 31, the form is of a sort that in HSE06 is almost never as stable as charge +1, except in Ga-rich films with no In. In 26, the form is shallow in r²SCAN, and may ionise in a larger cell. In 3, the form relaxes to another structure in HSE06. In 9, the form lies over another that a wider search found at its site.", "r²SCAN": 1.09, "LAK": 1.21, "HSE06": 1.07}, {"member": "In:Ga:Zn = 2:1:3, cooled at 10 K/ps", "note": "Over 29 values, with a standard error of about 0.08. In 18, the form leaves a lasting rearrangement of the film. In 29, the form is of a sort that in HSE06 is almost never as stable as charge +1, except in Ga-rich films with no In. In 16, the form is shallow in r²SCAN, and may ionise in a larger cell. In 6, the form lies over another that a wider search found at its site. In 2, the form relaxes to another structure in HSE06.", "r²SCAN": 0.95, "LAK": 1.05, "HSE06": 0.93}, {"member": "In:Ga:Zn = 1:1:2, cooled at 30 K/ps", "note": "Over 33 values, with a standard error of about 0.08. In 20, the form leaves a lasting rearrangement of the film. In 33, the form is of a sort that in HSE06 is almost never as stable as charge +1, except in Ga-rich films with no In. In 1, the form relaxes to another structure in HSE06. In 17, the form is shallow in r²SCAN, and may ionise in a larger cell. In 8, the form lies over another that a wider search found at its site.", "r²SCAN": 1.05, "LAK": 1.15, "HSE06": 1.04}, {"member": "In:Ga:Zn = 0:1:1, cooled at 10 K/ps", "note": "Over 33 values, with a standard error of about 0.08. In 21, the form leaves a lasting rearrangement of the film. In 33, the form is of a sort that in HSE06 is almost never as stable as charge +1, except in Ga-rich films with no In. In 6, the form lies over another that a wider search found at its site. In 2, the form is shallow in r²SCAN, and may ionise in a larger cell.", "r²SCAN": 0.82, "LAK": 0.92, "HSE06": 0.82}], "agreement": {"all methods": {"on_each_member's_sign": {"agree": 5, "disagree": 0}, "on_each_pair's_order": {"agree": 3, "disagree": 0, "too_close_to_tell": 7}}, "LAK against r²SCAN": {"on_each_member's_sign": {"agree": 5, "disagree": 0}, "on_each_pair's_order": {"agree": 3, "disagree": 0, "too_close_to_tell": 7}, "mean_difference": 0.108, "mean_absolute_difference_as_percent_of_the_mean_size": 10.9, "mean_absolute_difference_in_changes_between_members_as_percent_of_their_mean_size": null}, "HSE06 against r²SCAN": {"on_each_member's_sign": {"agree": 5, "disagree": 0}, "on_each_pair's_order": {"agree": 3, "disagree": 0, "too_close_to_tell": 7}, "mean_difference": -0.014, "mean_absolute_difference_as_percent_of_the_mean_size": 1.4, "mean_absolute_difference_in_changes_between_members_as_percent_of_their_mean_size": null}}}, {"quantity": "the mean over a film of the O 1s shift of the most changed O within 4 Å at charge −1, with the hole, in eV", "methods_and_checks": ["Plane-wave PAW DFT in VASP 6.6.1, with the potentials In_d, Ga_d_GW, Zn, O and H, at 450 eV, in a periodic amorphous cell of about 72 metal atoms, made self-consistent at the one k-point (¼, ¼, ¼). Each run begins with a rough one in PBEsol, which in a charged cell gives a BRMIX warning, as it starts from neutral atoms. Every run is a single point at a structure that r²SCAN relaxed in our DFT code, in a cell that a learned potential had quenched. A defect's structure is a minimum from a search about one site. It needn't be the lowest there, nor its charge the stable one. The cell has one defect for about 100 O, and a uniform background cancels any charge. Its O are matched to the perfect film's by the least movement, which also names any vacant site, and a distance from the defect is from the nearest of that site and its H. r²SCAN and LAK are meta-GGAs, and HSE06 is a screened hybrid. A shift is a core electron's binding energy, as XPS sees it, less its element's mean in the perfect cell. An initial-state shift has no hole, and is that of the depth of r²SCAN's 1s level, for the metals too. A shift with the hole comes from the cost in total energy of taking an electron from one atom's O 1s, In 3d, Ga 2p or Zn 2p shell and out of the cell, while the valence electrons relax, without spin, and the atoms and the other core electrons are held. That cost less the 1s level's depth is set against its mean over eight O, or two atoms of that metal, drawn at random from the perfect cell, and the difference is added to the initial-state shift. A defect's cell is aligned with the perfect one on the levels of the half of the atoms that lie furthest from the defect. The atoms described are any hydroxyl's O, the nearest metal to any H on metal and, where electrons are trapped, the nearby metal or pair of metals whose spheres gain most s electrons in r²SCAN. Beside an H, those must also match the metals that hold the electrons in our DFT code. If that leaves no O or no metal, the most changed one is added, which is that within 4 Å whose 1s level the defect moves most, up or down. In, Ga and Zn count as bonded to O within 2.65, 2.35 and 2.5 Å, and to H within 2.45, 2.2 and 2.25, and H to O within 1.3. An initial-state shift can have the wrong sign beside a defect: in our first 450 or so defects, r²SCAN's hole added 0.4 to 1.0 eV at a hydroxyl, and took 0.3 to 1.0 eV from a metal with trapped electrons, 0.2 ± 0.1 from a hydride's metal and 0.1 ± 0.2 from an O beside a vacancy. Beside a charged defect that was alone, with no free carriers, the shifts would be roughly 0.2 eV higher for each positive charge and lower for each negative one, which can be 100% of them, and that isn't added. The few drawn atoms leave the zero of the shifts with a hole unsure by about 0.04 eV, or 8% of a shift of 0.5 eV. In five defects' cells, a cutoff of 600 eV or four k-points moved r²SCAN's shifts by at most 0.01 eV, or 2% of their mean size. Between gases, such shifts were within about 5% of those of PySCF with all electrons, though each metal had only two or three gases. No larger cell was tried, and no second code has repeated a film. Against hydroxyls' measured O 1s shifts in eight crystalline hydroxides and oxyhydroxides, r²SCAN's were 14% (0.16 eV) off on average, mostly too small, which passes our bar of 25%. LAK's and HSE06's were 12% off. In amorphous InGaZnO₄, ZnGa₂O₄ and ZnAl₂O₄, seven separations of O 1s from a metal's line, less the same in that metal's own oxide, were 92% (0.23 eV) off in r²SCAN, which misses that bar, though the sources themselves scatter by 0.1 to 0.3 eV. The shifts of metal–metal bonds in GaSe and InSe had the right sign and were 33% too small, but are too few for a test. No shift at a vacancy or a hydride was checked. Sites with no such form, which can be most of them, give no value. Two sites that lead to one form count once, and a quantity is over those that have it in all its methods. The methods share their atoms, so they can agree on a difference that is only the sample's scatter."], "members": [{"member": "In:Ga:Zn = 1:0:1, cooled at 10 K/ps", "note": "Over 29 values, with a standard error of about 0.06. In 29, the form is of a sort that usually isn't the lowest at this charge. In 11, the form leaves a lasting rearrangement of the film. In 1, the form is shallow in r²SCAN, and may ionise in a larger cell. In 1, the form lies over another that a wider search found at its site. In 1, the form relaxes to another structure in HSE06.", "r²SCAN": -0.35, "LAK": -0.35, "HSE06": -0.37}, {"member": "In:Ga:Zn = 5:1:6, cooled at 10 K/ps", "note": "Over 28 values, with a standard error of about 0.09. In 28, the form is of a sort that usually isn't the lowest at this charge. In 8, the form leaves a lasting rearrangement of the film.", "r²SCAN": -0.08, "LAK": -0.08, "HSE06": -0.08}, {"member": "In:Ga:Zn = 2:1:3, cooled at 10 K/ps", "note": "Over 28 values, with a standard error of about 0.08. In 13, the form leaves a lasting rearrangement of the film. In 28, the form is of a sort that usually isn't the lowest at this charge. In 1, the form relaxes to another structure in HSE06. In 1, the form lies over another that a wider search found at its site."}, {"member": "In:Ga:Zn = 1:1:2, cooled at 30 K/ps", "note": "Over 33 values, with a standard error of about 0.07. In 33, the form is of a sort that usually isn't the lowest at this charge. In 13, the form leaves a lasting rearrangement of the film. In 1, the form lies over another that a wider search found at its site."}, {"member": "In:Ga:Zn = 0:1:1, cooled at 10 K/ps", "note": "Over 34 values, with a standard error of about 0.08. In 9, the form leaves a lasting rearrangement of the film. In 34, the form is of a sort that usually isn't the lowest at this charge. In 1, the form relaxes to another structure in HSE06. In 2, the form lies over another that a wider search found at its site.", "LAK": -0.4, "HSE06": -0.4}]}, {"quantity": "the mean over a film of the Zn 2p shift of a metal with a share of the trapped electrons at charge −1 (with two electrons trapped on metals), with the hole, in eV", "methods_and_checks": ["Plane-wave PAW DFT in VASP 6.6.1, with the potentials In_d, Ga_d_GW, Zn, O and H, at 450 eV, in a periodic amorphous cell of about 72 metal atoms, made self-consistent at the one k-point (¼, ¼, ¼). Each run begins with a rough one in PBEsol, which in a charged cell gives a BRMIX warning, as it starts from neutral atoms. Every run is a single point at a structure that r²SCAN relaxed in our DFT code, in a cell that a learned potential had quenched. A defect's structure is a minimum from a search about one site. It needn't be the lowest there, nor its charge the stable one. The cell has one defect for about 100 O, and a uniform background cancels any charge. Its O are matched to the perfect film's by the least movement, which also names any vacant site, and a distance from the defect is from the nearest of that site and its H. r²SCAN and LAK are meta-GGAs, and HSE06 is a screened hybrid. A shift is a core electron's binding energy, as XPS sees it, less its element's mean in the perfect cell. An initial-state shift has no hole, and is that of the depth of r²SCAN's 1s level, for the metals too. A shift with the hole comes from the cost in total energy of taking an electron from one atom's O 1s, In 3d, Ga 2p or Zn 2p shell and out of the cell, while the valence electrons relax, without spin, and the atoms and the other core electrons are held. That cost less the 1s level's depth is set against its mean over eight O, or two atoms of that metal, drawn at random from the perfect cell, and the difference is added to the initial-state shift. A defect's cell is aligned with the perfect one on the levels of the half of the atoms that lie furthest from the defect. The atoms described are any hydroxyl's O, the nearest metal to any H on metal and, where electrons are trapped, the nearby metal or pair of metals whose spheres gain most s electrons in r²SCAN. Beside an H, those must also match the metals that hold the electrons in our DFT code. If that leaves no O or no metal, the most changed one is added, which is that within 4 Å whose 1s level the defect moves most, up or down. In, Ga and Zn count as bonded to O within 2.65, 2.35 and 2.5 Å, and to H within 2.45, 2.2 and 2.25, and H to O within 1.3. An initial-state shift can have the wrong sign beside a defect: in our first 450 or so defects, r²SCAN's hole added 0.4 to 1.0 eV at a hydroxyl, and took 0.3 to 1.0 eV from a metal with trapped electrons, 0.2 ± 0.1 from a hydride's metal and 0.1 ± 0.2 from an O beside a vacancy. Beside a charged defect that was alone, with no free carriers, the shifts would be roughly 0.2 eV higher for each positive charge and lower for each negative one, which can be 100% of them, and that isn't added. The few drawn atoms leave the zero of the shifts with a hole unsure by about 0.04 eV, or 8% of a shift of 0.5 eV. In five defects' cells, a cutoff of 600 eV or four k-points moved r²SCAN's shifts by at most 0.01 eV, or 2% of their mean size. Between gases, such shifts were within about 5% of those of PySCF with all electrons, though each metal had only two or three gases. No larger cell was tried, and no second code has repeated a film. Against hydroxyls' measured O 1s shifts in eight crystalline hydroxides and oxyhydroxides, r²SCAN's were 14% (0.16 eV) off on average, mostly too small, which passes our bar of 25%. LAK's and HSE06's were 12% off. In amorphous InGaZnO₄, ZnGa₂O₄ and ZnAl₂O₄, seven separations of O 1s from a metal's line, less the same in that metal's own oxide, were 92% (0.23 eV) off in r²SCAN, which misses that bar, though the sources themselves scatter by 0.1 to 0.3 eV. The shifts of metal–metal bonds in GaSe and InSe had the right sign and were 33% too small, but are too few for a test. No shift at a vacancy or a hydride was checked. Sites with no such form, which can be most of them, give no value. Two sites that lead to one form count once, and a quantity is over those that have it in all its methods. The methods share their atoms, so they can agree on a difference that is only the sample's scatter."], "members": [{"member": "In:Ga:Zn = 1:0:1, cooled at 10 K/ps", "note": "Over 13 values, with a standard error of about 0.07. In 8, the form leaves a lasting rearrangement of the film. In 13, the form is of a sort that in HSE06 is almost never as stable as charge +1, except in Ga-rich films with no In. In 10, the form is shallow in r²SCAN, and may ionise in a larger cell. In 3, the form lies over another that a wider search found at its site.", "r²SCAN": -0.04, "LAK": -0.13}, {"member": "In:Ga:Zn = 5:1:6, cooled at 10 K/ps", "note": "Over 12 values, with a standard error of about 0.07. In 8, the form leaves a lasting rearrangement of the film. In 12, the form is of a sort that in HSE06 is almost never as stable as charge +1, except in Ga-rich films with no In. In 11, the form is shallow in r²SCAN, and may ionise in a larger cell. In 2, the form relaxes to another structure in HSE06. In 1, the form lies over another that a wider search found at its site.", "r²SCAN": -0.11}, {"member": "In:Ga:Zn = 2:1:3, cooled at 10 K/ps", "note": "Over 12 values, with a standard error of about 0.07. In 9, the form is shallow in r²SCAN, and may ionise in a larger cell. In 6, the form leaves a lasting rearrangement of the film. In 12, the form is of a sort that in HSE06 is almost never as stable as charge +1, except in Ga-rich films with no In. In 2, the form lies over another that a wider search found at its site.", "HSE06": -0.2}, {"member": "In:Ga:Zn = 1:1:2, cooled at 30 K/ps", "note": "Over 11 values, with a standard error of about 0.09. In 5, the form lies over another that a wider search found at its site. In 11, the form is of a sort that in HSE06 is almost never as stable as charge +1, except in Ga-rich films with no In. In 7, the form leaves a lasting rearrangement of the film. In 3, the form is shallow in r²SCAN, and may ionise in a larger cell.", "r²SCAN": 0.01, "LAK": -0.05, "HSE06": -0.05}, {"member": "In:Ga:Zn = 0:1:1, cooled at 10 K/ps", "note": "Over 27 values, with a standard error of about 0.07. In 7, the form lies over another that a wider search found at its site. In 27, the form is of a sort that in HSE06 is almost never as stable as charge +1, except in Ga-rich films with no In. In 3, the form is shallow in r²SCAN, and may ionise in a larger cell. In 19, the form leaves a lasting rearrangement of the film.", "r²SCAN": -0.09}]}, {"quantity": "the mean over a film of the Zn 2p shift of the most changed metal within 4 Å at charge +1, with the hole, in eV", "methods_and_checks": ["Plane-wave PAW DFT in VASP 6.6.1, with the potentials In_d, Ga_d_GW, Zn, O and H, at 450 eV, in a periodic amorphous cell of about 72 metal atoms, made self-consistent at the one k-point (¼, ¼, ¼). Each run begins with a rough one in PBEsol, which in a charged cell gives a BRMIX warning, as it starts from neutral atoms. Every run is a single point at a structure that r²SCAN relaxed in our DFT code, in a cell that a learned potential had quenched. A defect's structure is a minimum from a search about one site. It needn't be the lowest there, nor its charge the stable one. The cell has one defect for about 100 O, and a uniform background cancels any charge. Its O are matched to the perfect film's by the least movement, which also names any vacant site, and a distance from the defect is from the nearest of that site and its H. r²SCAN and LAK are meta-GGAs, and HSE06 is a screened hybrid. A shift is a core electron's binding energy, as XPS sees it, less its element's mean in the perfect cell. An initial-state shift has no hole, and is that of the depth of r²SCAN's 1s level, for the metals too. A shift with the hole comes from the cost in total energy of taking an electron from one atom's O 1s, In 3d, Ga 2p or Zn 2p shell and out of the cell, while the valence electrons relax, without spin, and the atoms and the other core electrons are held. That cost less the 1s level's depth is set against its mean over eight O, or two atoms of that metal, drawn at random from the perfect cell, and the difference is added to the initial-state shift. A defect's cell is aligned with the perfect one on the levels of the half of the atoms that lie furthest from the defect. The atoms described are any hydroxyl's O, the nearest metal to any H on metal and, where electrons are trapped, the nearby metal or pair of metals whose spheres gain most s electrons in r²SCAN. Beside an H, those must also match the metals that hold the electrons in our DFT code. If that leaves no O or no metal, the most changed one is added, which is that within 4 Å whose 1s level the defect moves most, up or down. In, Ga and Zn count as bonded to O within 2.65, 2.35 and 2.5 Å, and to H within 2.45, 2.2 and 2.25, and H to O within 1.3. An initial-state shift can have the wrong sign beside a defect: in our first 450 or so defects, r²SCAN's hole added 0.4 to 1.0 eV at a hydroxyl, and took 0.3 to 1.0 eV from a metal with trapped electrons, 0.2 ± 0.1 from a hydride's metal and 0.1 ± 0.2 from an O beside a vacancy. Beside a charged defect that was alone, with no free carriers, the shifts would be roughly 0.2 eV higher for each positive charge and lower for each negative one, which can be 100% of them, and that isn't added. The few drawn atoms leave the zero of the shifts with a hole unsure by about 0.04 eV, or 8% of a shift of 0.5 eV. In five defects' cells, a cutoff of 600 eV or four k-points moved r²SCAN's shifts by at most 0.01 eV, or 2% of their mean size. Between gases, such shifts were within about 5% of those of PySCF with all electrons, though each metal had only two or three gases. No larger cell was tried, and no second code has repeated a film. Against hydroxyls' measured O 1s shifts in eight crystalline hydroxides and oxyhydroxides, r²SCAN's were 14% (0.16 eV) off on average, mostly too small, which passes our bar of 25%. LAK's and HSE06's were 12% off. In amorphous InGaZnO₄, ZnGa₂O₄ and ZnAl₂O₄, seven separations of O 1s from a metal's line, less the same in that metal's own oxide, were 92% (0.23 eV) off in r²SCAN, which misses that bar, though the sources themselves scatter by 0.1 to 0.3 eV. The shifts of metal–metal bonds in GaSe and InSe had the right sign and were 33% too small, but are too few for a test. No shift at a vacancy or a hydride was checked. Sites with no such form, which can be most of them, give no value. Two sites that lead to one form count once, and a quantity is over those that have it in all its methods. The methods share their atoms, so they can agree on a difference that is only the sample's scatter."], "members": [{"member": "In:Ga:Zn = 1:0:1, cooled at 10 K/ps", "note": "Over 14 values, with a standard error of about 0.08. In 4, the form leaves a lasting rearrangement of the film. In 1, the form relaxes to another structure in HSE06.", "HSE06": 0.33}, {"member": "In:Ga:Zn = 5:1:6, cooled at 10 K/ps", "note": "Over 17 values, with a standard error of about 0.08. In 3, the form leaves a lasting rearrangement of the film. In 1, the form relaxes to another structure in HSE06.", "r²SCAN": 0.13}, {"member": "In:Ga:Zn = 2:1:3, cooled at 10 K/ps", "note": "Over 13 values, with a standard error of about 0.06. In 1, the form lies over another that a wider search found at its site. In 8, the form leaves a lasting rearrangement of the film."}, {"member": "In:Ga:Zn = 1:1:2, cooled at 30 K/ps", "note": "Over 17 values, with a standard error of about 0.07. In 3, the form lies over another that a wider search found at its site. In 4, the form leaves a lasting rearrangement of the film.", "HSE06": 0.23}, {"member": "In:Ga:Zn = 0:1:1, cooled at 10 K/ps", "note": "Over 14 values, with a standard error of about 0.10. In 5, the form leaves a lasting rearrangement of the film. In 2, the form lies over another that a wider search found at its site.", "r²SCAN": 0.37, "LAK": 0.37, "HSE06": 0.38}]}, {"quantity": "the mean over a film of the Zn 2p shift of the nearest metal to an H on metal at charge −1, with the hole, in eV", "methods_and_checks": ["Plane-wave PAW DFT in VASP 6.6.1, with the potentials In_d, Ga_d_GW, Zn, O and H, at 450 eV, in a periodic amorphous cell of about 72 metal atoms, made self-consistent at the one k-point (¼, ¼, ¼). Each run begins with a rough one in PBEsol, which in a charged cell gives a BRMIX warning, as it starts from neutral atoms. Every run is a single point at a structure that r²SCAN relaxed in our DFT code, in a cell that a learned potential had quenched. A defect's structure is a minimum from a search about one site. It needn't be the lowest there, nor its charge the stable one. The cell has one defect for about 100 O, and a uniform background cancels any charge. Its O are matched to the perfect film's by the least movement, which also names any vacant site, and a distance from the defect is from the nearest of that site and its H. r²SCAN and LAK are meta-GGAs, and HSE06 is a screened hybrid. A shift is a core electron's binding energy, as XPS sees it, less its element's mean in the perfect cell. An initial-state shift has no hole, and is that of the depth of r²SCAN's 1s level, for the metals too. A shift with the hole comes from the cost in total energy of taking an electron from one atom's O 1s, In 3d, Ga 2p or Zn 2p shell and out of the cell, while the valence electrons relax, without spin, and the atoms and the other core electrons are held. That cost less the 1s level's depth is set against its mean over eight O, or two atoms of that metal, drawn at random from the perfect cell, and the difference is added to the initial-state shift. A defect's cell is aligned with the perfect one on the levels of the half of the atoms that lie furthest from the defect. The atoms described are any hydroxyl's O, the nearest metal to any H on metal and, where electrons are trapped, the nearby metal or pair of metals whose spheres gain most s electrons in r²SCAN. Beside an H, those must also match the metals that hold the electrons in our DFT code. If that leaves no O or no metal, the most changed one is added, which is that within 4 Å whose 1s level the defect moves most, up or down. In, Ga and Zn count as bonded to O within 2.65, 2.35 and 2.5 Å, and to H within 2.45, 2.2 and 2.25, and H to O within 1.3. An initial-state shift can have the wrong sign beside a defect: in our first 450 or so defects, r²SCAN's hole added 0.4 to 1.0 eV at a hydroxyl, and took 0.3 to 1.0 eV from a metal with trapped electrons, 0.2 ± 0.1 from a hydride's metal and 0.1 ± 0.2 from an O beside a vacancy. Beside a charged defect that was alone, with no free carriers, the shifts would be roughly 0.2 eV higher for each positive charge and lower for each negative one, which can be 100% of them, and that isn't added. The few drawn atoms leave the zero of the shifts with a hole unsure by about 0.04 eV, or 8% of a shift of 0.5 eV. In five defects' cells, a cutoff of 600 eV or four k-points moved r²SCAN's shifts by at most 0.01 eV, or 2% of their mean size. Between gases, such shifts were within about 5% of those of PySCF with all electrons, though each metal had only two or three gases. No larger cell was tried, and no second code has repeated a film. Against hydroxyls' measured O 1s shifts in eight crystalline hydroxides and oxyhydroxides, r²SCAN's were 14% (0.16 eV) off on average, mostly too small, which passes our bar of 25%. LAK's and HSE06's were 12% off. In amorphous InGaZnO₄, ZnGa₂O₄ and ZnAl₂O₄, seven separations of O 1s from a metal's line, less the same in that metal's own oxide, were 92% (0.23 eV) off in r²SCAN, which misses that bar, though the sources themselves scatter by 0.1 to 0.3 eV. The shifts of metal–metal bonds in GaSe and InSe had the right sign and were 33% too small, but are too few for a test. No shift at a vacancy or a hydride was checked. Sites with no such form, which can be most of them, give no value. Two sites that lead to one form count once, and a quantity is over those that have it in all its methods. The methods share their atoms, so they can agree on a difference that is only the sample's scatter."], "members": [{"member": "In:Ga:Zn = 1:0:1, cooled at 10 K/ps", "note": "Over 18 values, with a standard error of about 0.06. In 18, the form is of a sort that usually isn't the lowest at this charge. In 9, the form leaves a lasting rearrangement of the film. In 1, the form is shallow in r²SCAN, and may ionise in a larger cell.", "r²SCAN": 0.03, "LAK": -0.01, "HSE06": 0.01}, {"member": "In:Ga:Zn = 5:1:6, cooled at 10 K/ps", "note": "Over 18 values, with a standard error of about 0.06. In 18, the form is of a sort that usually isn't the lowest at this charge. In 6, the form leaves a lasting rearrangement of the film.", "LAK": 0.09, "HSE06": 0.09}, {"member": "In:Ga:Zn = 2:1:3, cooled at 10 K/ps", "note": "Over 17 values, with a standard error of about 0.08. In 17, the form is of a sort that usually isn't the lowest at this charge. In 1, the form relaxes to another structure in HSE06. In 8, the form leaves a lasting rearrangement of the film.", "r²SCAN": 0.11, "LAK": 0.08, "HSE06": 0.1}, {"member": "In:Ga:Zn = 1:1:2, cooled at 30 K/ps", "note": "Over 22 values, with a standard error of about 0.06. In 22, the form is of a sort that usually isn't the lowest at this charge. In 8, the form leaves a lasting rearrangement of the film. In 1, the form lies over another that a wider search found at its site.", "r²SCAN": -0.05, "LAK": -0.08, "HSE06": -0.06}, {"member": "In:Ga:Zn = 0:1:1, cooled at 10 K/ps", "note": "Over 25 values, with a standard error of about 0.06. In 6, the form leaves a lasting rearrangement of the film. In 25, the form is of a sort that usually isn't the lowest at this charge. In 1, the form relaxes to another structure in HSE06.", "r²SCAN": -0.05, "LAK": -0.07, "HSE06": -0.1}]}, {"quantity": "the mean over a film of the change from the perfect film in the mean initial-state shift of the O other than a hydroxyl's within 4 Å of the defect at charge +1, in eV", "methods_and_checks": ["Plane-wave PAW DFT in VASP 6.6.1, with the potentials In_d, Ga_d_GW, Zn, O and H, at 450 eV, in a periodic amorphous cell of about 72 metal atoms, made self-consistent at the one k-point (¼, ¼, ¼). Each run begins with a rough one in PBEsol, which in a charged cell gives a BRMIX warning, as it starts from neutral atoms. Every run is a single point at a structure that r²SCAN relaxed in our DFT code, in a cell that a learned potential had quenched. A defect's structure is a minimum from a search about one site. It needn't be the lowest there, nor its charge the stable one. The cell has one defect for about 100 O, and a uniform background cancels any charge. Its O are matched to the perfect film's by the least movement, which also names any vacant site, and a distance from the defect is from the nearest of that site and its H. r²SCAN and LAK are meta-GGAs, and HSE06 is a screened hybrid. A shift is a core electron's binding energy, as XPS sees it, less its element's mean in the perfect cell. An initial-state shift has no hole, and is that of the depth of r²SCAN's 1s level, for the metals too. A shift with the hole comes from the cost in total energy of taking an electron from one atom's O 1s, In 3d, Ga 2p or Zn 2p shell and out of the cell, while the valence electrons relax, without spin, and the atoms and the other core electrons are held. That cost less the 1s level's depth is set against its mean over eight O, or two atoms of that metal, drawn at random from the perfect cell, and the difference is added to the initial-state shift. A defect's cell is aligned with the perfect one on the levels of the half of the atoms that lie furthest from the defect. The atoms described are any hydroxyl's O, the nearest metal to any H on metal and, where electrons are trapped, the nearby metal or pair of metals whose spheres gain most s electrons in r²SCAN. Beside an H, those must also match the metals that hold the electrons in our DFT code. If that leaves no O or no metal, the most changed one is added, which is that within 4 Å whose 1s level the defect moves most, up or down. In, Ga and Zn count as bonded to O within 2.65, 2.35 and 2.5 Å, and to H within 2.45, 2.2 and 2.25, and H to O within 1.3. An initial-state shift can have the wrong sign beside a defect: in our first 450 or so defects, r²SCAN's hole added 0.4 to 1.0 eV at a hydroxyl, and took 0.3 to 1.0 eV from a metal with trapped electrons, 0.2 ± 0.1 from a hydride's metal and 0.1 ± 0.2 from an O beside a vacancy. Beside a charged defect that was alone, with no free carriers, the shifts would be roughly 0.2 eV higher for each positive charge and lower for each negative one, which can be 100% of them, and that isn't added. The few drawn atoms leave the zero of the shifts with a hole unsure by about 0.04 eV, or 8% of a shift of 0.5 eV. In five defects' cells, a cutoff of 600 eV or four k-points moved r²SCAN's shifts by at most 0.01 eV, or 2% of their mean size. Between gases, such shifts were within about 5% of those of PySCF with all electrons, though each metal had only two or three gases. No larger cell was tried, and no second code has repeated a film. Against hydroxyls' measured O 1s shifts in eight crystalline hydroxides and oxyhydroxides, r²SCAN's were 14% (0.16 eV) off on average, mostly too small, which passes our bar of 25%. LAK's and HSE06's were 12% off. In amorphous InGaZnO₄, ZnGa₂O₄ and ZnAl₂O₄, seven separations of O 1s from a metal's line, less the same in that metal's own oxide, were 92% (0.23 eV) off in r²SCAN, which misses that bar, though the sources themselves scatter by 0.1 to 0.3 eV. The shifts of metal–metal bonds in GaSe and InSe had the right sign and were 33% too small, but are too few for a test. No shift at a vacancy or a hydride was checked. Sites with no such form, which can be most of them, give no value. Two sites that lead to one form count once, and a quantity is over those that have it in all its methods. The methods share their atoms, so they can agree on a difference that is only the sample's scatter."], "members": [{"member": "In:Ga:Zn = 1:0:1, cooled at 10 K/ps", "note": "Over 28 values, with a standard error of about 0.01. In 11, the form leaves a lasting rearrangement of the film. In 1, the form relaxes to another structure in HSE06. In 1, the form lies over another that a wider search found at its site.", "r²SCAN": 0.07}, {"member": "In:Ga:Zn = 5:1:6, cooled at 10 K/ps", "note": "Over 30 values, with a standard error of about 0.01. In 6, the form leaves a lasting rearrangement of the film. In 3, the form lies over another that a wider search found at its site. In 1, the form relaxes to another structure in HSE06.", "r²SCAN": 0.08}, {"member": "In:Ga:Zn = 2:1:3, cooled at 10 K/ps", "note": "Over 29 values, with a standard error of about 0.01. In 3, the form lies over another that a wider search found at its site. In 11, the form leaves a lasting rearrangement of the film.", "r²SCAN": 0.09}, {"member": "In:Ga:Zn = 1:1:2, cooled at 30 K/ps", "note": "Over 34 values, with a standard error of about 0.01. In 3, the form lies over another that a wider search found at its site. In 7, the form leaves a lasting rearrangement of the film.", "r²SCAN": 0.11}, {"member": "In:Ga:Zn = 0:1:1, cooled at 10 K/ps", "note": "Over 32 values, with a standard error of about 0.02. In 12, the form leaves a lasting rearrangement of the film. In 2, the form lies over another that a wider search found at its site.", "r²SCAN": 0.1}]}, {"quantity": "the mean over a film of the change from the perfect film in the mean initial-state shift of the O other than a hydroxyl's within 4 Å of the defect at charge −1 (with two electrons trapped on metals), in eV", "methods_and_checks": ["Plane-wave PAW DFT in VASP 6.6.1, with the potentials In_d, Ga_d_GW, Zn, O and H, at 450 eV, in a periodic amorphous cell of about 72 metal atoms, made self-consistent at the one k-point (¼, ¼, ¼). Each run begins with a rough one in PBEsol, which in a charged cell gives a BRMIX warning, as it starts from neutral atoms. Every run is a single point at a structure that r²SCAN relaxed in our DFT code, in a cell that a learned potential had quenched. A defect's structure is a minimum from a search about one site. It needn't be the lowest there, nor its charge the stable one. The cell has one defect for about 100 O, and a uniform background cancels any charge. Its O are matched to the perfect film's by the least movement, which also names any vacant site, and a distance from the defect is from the nearest of that site and its H. r²SCAN and LAK are meta-GGAs, and HSE06 is a screened hybrid. A shift is a core electron's binding energy, as XPS sees it, less its element's mean in the perfect cell. An initial-state shift has no hole, and is that of the depth of r²SCAN's 1s level, for the metals too. A shift with the hole comes from the cost in total energy of taking an electron from one atom's O 1s, In 3d, Ga 2p or Zn 2p shell and out of the cell, while the valence electrons relax, without spin, and the atoms and the other core electrons are held. That cost less the 1s level's depth is set against its mean over eight O, or two atoms of that metal, drawn at random from the perfect cell, and the difference is added to the initial-state shift. A defect's cell is aligned with the perfect one on the levels of the half of the atoms that lie furthest from the defect. The atoms described are any hydroxyl's O, the nearest metal to any H on metal and, where electrons are trapped, the nearby metal or pair of metals whose spheres gain most s electrons in r²SCAN. Beside an H, those must also match the metals that hold the electrons in our DFT code. If that leaves no O or no metal, the most changed one is added, which is that within 4 Å whose 1s level the defect moves most, up or down. In, Ga and Zn count as bonded to O within 2.65, 2.35 and 2.5 Å, and to H within 2.45, 2.2 and 2.25, and H to O within 1.3. An initial-state shift can have the wrong sign beside a defect: in our first 450 or so defects, r²SCAN's hole added 0.4 to 1.0 eV at a hydroxyl, and took 0.3 to 1.0 eV from a metal with trapped electrons, 0.2 ± 0.1 from a hydride's metal and 0.1 ± 0.2 from an O beside a vacancy. Beside a charged defect that was alone, with no free carriers, the shifts would be roughly 0.2 eV higher for each positive charge and lower for each negative one, which can be 100% of them, and that isn't added. The few drawn atoms leave the zero of the shifts with a hole unsure by about 0.04 eV, or 8% of a shift of 0.5 eV. In five defects' cells, a cutoff of 600 eV or four k-points moved r²SCAN's shifts by at most 0.01 eV, or 2% of their mean size. Between gases, such shifts were within about 5% of those of PySCF with all electrons, though each metal had only two or three gases. No larger cell was tried, and no second code has repeated a film. Against hydroxyls' measured O 1s shifts in eight crystalline hydroxides and oxyhydroxides, r²SCAN's were 14% (0.16 eV) off on average, mostly too small, which passes our bar of 25%. LAK's and HSE06's were 12% off. In amorphous InGaZnO₄, ZnGa₂O₄ and ZnAl₂O₄, seven separations of O 1s from a metal's line, less the same in that metal's own oxide, were 92% (0.23 eV) off in r²SCAN, which misses that bar, though the sources themselves scatter by 0.1 to 0.3 eV. The shifts of metal–metal bonds in GaSe and InSe had the right sign and were 33% too small, but are too few for a test. No shift at a vacancy or a hydride was checked. Sites with no such form, which can be most of them, give no value. Two sites that lead to one form count once, and a quantity is over those that have it in all its methods. The methods share their atoms, so they can agree on a difference that is only the sample's scatter."], "members": [{"member": "In:Ga:Zn = 1:0:1, cooled at 10 K/ps", "note": "Over 30 values, with a standard error of about 0.02. In 16, the form leaves a lasting rearrangement of the film. In 30, the form is of a sort that in HSE06 is almost never as stable as charge +1, except in Ga-rich films with no In. In 24, the form is shallow in r²SCAN, and may ionise in a larger cell. In 6, the form lies over another that a wider search found at its site. In 1, the form relaxes to another structure in HSE06.", "r²SCAN": -0.06}, {"member": "In:Ga:Zn = 5:1:6, cooled at 10 K/ps", "note": "Over 31 values, with a standard error of about 0.01. In 19, the form leaves a lasting rearrangement of the film. In 31, the form is of a sort that in HSE06 is almost never as stable as charge +1, except in Ga-rich films with no In. In 26, the form is shallow in r²SCAN, and may ionise in a larger cell. In 3, the form relaxes to another structure in HSE06. In 9, the form lies over another that a wider search found at its site.", "r²SCAN": -0.05}, {"member": "In:Ga:Zn = 2:1:3, cooled at 10 K/ps", "note": "Over 29 values, with a standard error of about 0.02. In 18, the form leaves a lasting rearrangement of the film. In 29, the form is of a sort that in HSE06 is almost never as stable as charge +1, except in Ga-rich films with no In. In 16, the form is shallow in r²SCAN, and may ionise in a larger cell. In 6, the form lies over another that a wider search found at its site. In 2, the form relaxes to another structure in HSE06.", "r²SCAN": -0.07}, {"member": "In:Ga:Zn = 1:1:2, cooled at 30 K/ps", "note": "Over 33 values, with a standard error of about 0.02. In 20, the form leaves a lasting rearrangement of the film. In 33, the form is of a sort that in HSE06 is almost never as stable as charge +1, except in Ga-rich films with no In. In 1, the form relaxes to another structure in HSE06. In 17, the form is shallow in r²SCAN, and may ionise in a larger cell. In 8, the form lies over another that a wider search found at its site.", "r²SCAN": -0.05}, {"member": "In:Ga:Zn = 0:1:1, cooled at 10 K/ps", "note": "Over 33 values, with a standard error of about 0.02. In 21, the form leaves a lasting rearrangement of the film. In 33, the form is of a sort that in HSE06 is almost never as stable as charge +1, except in Ga-rich films with no In. In 6, the form lies over another that a wider search found at its site. In 2, the form is shallow in r²SCAN, and may ionise in a larger cell.", "r²SCAN": -0.05}]}, {"quantity": "the mean over a film of the change from the perfect film in the mean initial-state shift of the O within 4 Å of the defect at charge −1, in eV", "methods_and_checks": ["Plane-wave PAW DFT in VASP 6.6.1, with the potentials In_d, Ga_d_GW, Zn, O and H, at 450 eV, in a periodic amorphous cell of about 72 metal atoms, made self-consistent at the one k-point (¼, ¼, ¼). Each run begins with a rough one in PBEsol, which in a charged cell gives a BRMIX warning, as it starts from neutral atoms. Every run is a single point at a structure that r²SCAN relaxed in our DFT code, in a cell that a learned potential had quenched. A defect's structure is a minimum from a search about one site. It needn't be the lowest there, nor its charge the stable one. The cell has one defect for about 100 O, and a uniform background cancels any charge. Its O are matched to the perfect film's by the least movement, which also names any vacant site, and a distance from the defect is from the nearest of that site and its H. r²SCAN and LAK are meta-GGAs, and HSE06 is a screened hybrid. A shift is a core electron's binding energy, as XPS sees it, less its element's mean in the perfect cell. An initial-state shift has no hole, and is that of the depth of r²SCAN's 1s level, for the metals too. A shift with the hole comes from the cost in total energy of taking an electron from one atom's O 1s, In 3d, Ga 2p or Zn 2p shell and out of the cell, while the valence electrons relax, without spin, and the atoms and the other core electrons are held. That cost less the 1s level's depth is set against its mean over eight O, or two atoms of that metal, drawn at random from the perfect cell, and the difference is added to the initial-state shift. A defect's cell is aligned with the perfect one on the levels of the half of the atoms that lie furthest from the defect. The atoms described are any hydroxyl's O, the nearest metal to any H on metal and, where electrons are trapped, the nearby metal or pair of metals whose spheres gain most s electrons in r²SCAN. Beside an H, those must also match the metals that hold the electrons in our DFT code. If that leaves no O or no metal, the most changed one is added, which is that within 4 Å whose 1s level the defect moves most, up or down. In, Ga and Zn count as bonded to O within 2.65, 2.35 and 2.5 Å, and to H within 2.45, 2.2 and 2.25, and H to O within 1.3. An initial-state shift can have the wrong sign beside a defect: in our first 450 or so defects, r²SCAN's hole added 0.4 to 1.0 eV at a hydroxyl, and took 0.3 to 1.0 eV from a metal with trapped electrons, 0.2 ± 0.1 from a hydride's metal and 0.1 ± 0.2 from an O beside a vacancy. Beside a charged defect that was alone, with no free carriers, the shifts would be roughly 0.2 eV higher for each positive charge and lower for each negative one, which can be 100% of them, and that isn't added. The few drawn atoms leave the zero of the shifts with a hole unsure by about 0.04 eV, or 8% of a shift of 0.5 eV. In five defects' cells, a cutoff of 600 eV or four k-points moved r²SCAN's shifts by at most 0.01 eV, or 2% of their mean size. Between gases, such shifts were within about 5% of those of PySCF with all electrons, though each metal had only two or three gases. No larger cell was tried, and no second code has repeated a film. Against hydroxyls' measured O 1s shifts in eight crystalline hydroxides and oxyhydroxides, r²SCAN's were 14% (0.16 eV) off on average, mostly too small, which passes our bar of 25%. LAK's and HSE06's were 12% off. In amorphous InGaZnO₄, ZnGa₂O₄ and ZnAl₂O₄, seven separations of O 1s from a metal's line, less the same in that metal's own oxide, were 92% (0.23 eV) off in r²SCAN, which misses that bar, though the sources themselves scatter by 0.1 to 0.3 eV. The shifts of metal–metal bonds in GaSe and InSe had the right sign and were 33% too small, but are too few for a test. No shift at a vacancy or a hydride was checked. Sites with no such form, which can be most of them, give no value. Two sites that lead to one form count once, and a quantity is over those that have it in all its methods. The methods share their atoms, so they can agree on a difference that is only the sample's scatter."], "members": [{"member": "In:Ga:Zn = 1:0:1, cooled at 10 K/ps", "note": "Over 29 values, with a standard error of about 0.02. In 29, the form is of a sort that usually isn't the lowest at this charge. In 11, the form leaves a lasting rearrangement of the film. In 1, the form is shallow in r²SCAN, and may ionise in a larger cell. In 1, the form lies over another that a wider search found at its site. In 1, the form relaxes to another structure in HSE06.", "r²SCAN": -0.09}, {"member": "In:Ga:Zn = 5:1:6, cooled at 10 K/ps", "note": "Over 28 values, with a standard error of about 0.02. In 28, the form is of a sort that usually isn't the lowest at this charge. In 8, the form leaves a lasting rearrangement of the film.", "r²SCAN": -0.09}, {"member": "In:Ga:Zn = 2:1:3, cooled at 10 K/ps", "note": "Over 28 values, with a standard error of about 0.02. In 13, the form leaves a lasting rearrangement of the film. In 28, the form is of a sort that usually isn't the lowest at this charge. In 1, the form relaxes to another structure in HSE06. In 1, the form lies over another that a wider search found at its site.", "r²SCAN": -0.09}, {"member": "In:Ga:Zn = 1:1:2, cooled at 30 K/ps", "note": "Over 33 values, with a standard error of about 0.02. In 33, the form is of a sort that usually isn't the lowest at this charge. In 13, the form leaves a lasting rearrangement of the film. In 1, the form lies over another that a wider search found at its site."}, {"member": "In:Ga:Zn = 0:1:1, cooled at 10 K/ps", "note": "Over 34 values, with a standard error of about 0.02. In 9, the form leaves a lasting rearrangement of the film. In 34, the form is of a sort that usually isn't the lowest at this charge. In 1, the form relaxes to another structure in HSE06. In 2, the form lies over another that a wider search found at its site."}]}, {"quantity": "the mean over a film of the change from the perfect film in the number of the cell's O other than a hydroxyl's with an initial-state shift of over +0.8 eV at charge +1", "methods_and_checks": ["Plane-wave PAW DFT in VASP 6.6.1, with the potentials In_d, Ga_d_GW, Zn, O and H, at 450 eV, in a periodic amorphous cell of about 72 metal atoms, made self-consistent at the one k-point (¼, ¼, ¼). Each run begins with a rough one in PBEsol, which in a charged cell gives a BRMIX warning, as it starts from neutral atoms. Every run is a single point at a structure that r²SCAN relaxed in our DFT code, in a cell that a learned potential had quenched. A defect's structure is a minimum from a search about one site. It needn't be the lowest there, nor its charge the stable one. The cell has one defect for about 100 O, and a uniform background cancels any charge. Its O are matched to the perfect film's by the least movement, which also names any vacant site, and a distance from the defect is from the nearest of that site and its H. r²SCAN and LAK are meta-GGAs, and HSE06 is a screened hybrid. A shift is a core electron's binding energy, as XPS sees it, less its element's mean in the perfect cell. An initial-state shift has no hole, and is that of the depth of r²SCAN's 1s level, for the metals too. A shift with the hole comes from the cost in total energy of taking an electron from one atom's O 1s, In 3d, Ga 2p or Zn 2p shell and out of the cell, while the valence electrons relax, without spin, and the atoms and the other core electrons are held. That cost less the 1s level's depth is set against its mean over eight O, or two atoms of that metal, drawn at random from the perfect cell, and the difference is added to the initial-state shift. A defect's cell is aligned with the perfect one on the levels of the half of the atoms that lie furthest from the defect. The atoms described are any hydroxyl's O, the nearest metal to any H on metal and, where electrons are trapped, the nearby metal or pair of metals whose spheres gain most s electrons in r²SCAN. Beside an H, those must also match the metals that hold the electrons in our DFT code. If that leaves no O or no metal, the most changed one is added, which is that within 4 Å whose 1s level the defect moves most, up or down. In, Ga and Zn count as bonded to O within 2.65, 2.35 and 2.5 Å, and to H within 2.45, 2.2 and 2.25, and H to O within 1.3. An initial-state shift can have the wrong sign beside a defect: in our first 450 or so defects, r²SCAN's hole added 0.4 to 1.0 eV at a hydroxyl, and took 0.3 to 1.0 eV from a metal with trapped electrons, 0.2 ± 0.1 from a hydride's metal and 0.1 ± 0.2 from an O beside a vacancy. Beside a charged defect that was alone, with no free carriers, the shifts would be roughly 0.2 eV higher for each positive charge and lower for each negative one, which can be 100% of them, and that isn't added. The few drawn atoms leave the zero of the shifts with a hole unsure by about 0.04 eV, or 8% of a shift of 0.5 eV. In five defects' cells, a cutoff of 600 eV or four k-points moved r²SCAN's shifts by at most 0.01 eV, or 2% of their mean size. Between gases, such shifts were within about 5% of those of PySCF with all electrons, though each metal had only two or three gases. No larger cell was tried, and no second code has repeated a film. Against hydroxyls' measured O 1s shifts in eight crystalline hydroxides and oxyhydroxides, r²SCAN's were 14% (0.16 eV) off on average, mostly too small, which passes our bar of 25%. LAK's and HSE06's were 12% off. In amorphous InGaZnO₄, ZnGa₂O₄ and ZnAl₂O₄, seven separations of O 1s from a metal's line, less the same in that metal's own oxide, were 92% (0.23 eV) off in r²SCAN, which misses that bar, though the sources themselves scatter by 0.1 to 0.3 eV. The shifts of metal–metal bonds in GaSe and InSe had the right sign and were 33% too small, but are too few for a test. No shift at a vacancy or a hydride was checked. Sites with no such form, which can be most of them, give no value. Two sites that lead to one form count once, and a quantity is over those that have it in all its methods. The methods share their atoms, so they can agree on a difference that is only the sample's scatter."], "members": [{"member": "In:Ga:Zn = 1:0:1, cooled at 10 K/ps", "note": "Over 28 values, with a standard error of about 0.08. In 11, the form leaves a lasting rearrangement of the film. In 1, the form relaxes to another structure in HSE06. In 1, the form lies over another that a wider search found at its site.", "r²SCAN": 0.04}, {"member": "In:Ga:Zn = 5:1:6, cooled at 10 K/ps", "note": "Over 30 values, with a standard error of about 0.15. In 6, the form leaves a lasting rearrangement of the film. In 3, the form lies over another that a wider search found at its site. In 1, the form relaxes to another structure in HSE06.", "r²SCAN": 0.23}, {"member": "In:Ga:Zn = 2:1:3, cooled at 10 K/ps", "note": "Over 29 values, with a standard error of about 0.16. In 3, the form lies over another that a wider search found at its site. In 11, the form leaves a lasting rearrangement of the film.", "r²SCAN": 0.52}, {"member": "In:Ga:Zn = 1:1:2, cooled at 30 K/ps", "note": "Over 34 values, with a standard error of about 0.19. In 3, the form lies over another that a wider search found at its site. In 7, the form leaves a lasting rearrangement of the film.", "r²SCAN": 0.74}, {"member": "In:Ga:Zn = 0:1:1, cooled at 10 K/ps", "note": "Over 32 values, with a standard error of about 0.16. In 12, the form leaves a lasting rearrangement of the film. In 2, the form lies over another that a wider search found at its site.", "r²SCAN": 0.69}]}, {"quantity": "the mean over a film of the change from the perfect film in the number of the cell's O other than a hydroxyl's with an initial-state shift of over +0.8 eV at charge −1 (with two electrons trapped on metals)", "methods_and_checks": ["Plane-wave PAW DFT in VASP 6.6.1, with the potentials In_d, Ga_d_GW, Zn, O and H, at 450 eV, in a periodic amorphous cell of about 72 metal atoms, made self-consistent at the one k-point (¼, ¼, ¼). Each run begins with a rough one in PBEsol, which in a charged cell gives a BRMIX warning, as it starts from neutral atoms. Every run is a single point at a structure that r²SCAN relaxed in our DFT code, in a cell that a learned potential had quenched. A defect's structure is a minimum from a search about one site. It needn't be the lowest there, nor its charge the stable one. The cell has one defect for about 100 O, and a uniform background cancels any charge. Its O are matched to the perfect film's by the least movement, which also names any vacant site, and a distance from the defect is from the nearest of that site and its H. r²SCAN and LAK are meta-GGAs, and HSE06 is a screened hybrid. A shift is a core electron's binding energy, as XPS sees it, less its element's mean in the perfect cell. An initial-state shift has no hole, and is that of the depth of r²SCAN's 1s level, for the metals too. A shift with the hole comes from the cost in total energy of taking an electron from one atom's O 1s, In 3d, Ga 2p or Zn 2p shell and out of the cell, while the valence electrons relax, without spin, and the atoms and the other core electrons are held. That cost less the 1s level's depth is set against its mean over eight O, or two atoms of that metal, drawn at random from the perfect cell, and the difference is added to the initial-state shift. A defect's cell is aligned with the perfect one on the levels of the half of the atoms that lie furthest from the defect. The atoms described are any hydroxyl's O, the nearest metal to any H on metal and, where electrons are trapped, the nearby metal or pair of metals whose spheres gain most s electrons in r²SCAN. Beside an H, those must also match the metals that hold the electrons in our DFT code. If that leaves no O or no metal, the most changed one is added, which is that within 4 Å whose 1s level the defect moves most, up or down. In, Ga and Zn count as bonded to O within 2.65, 2.35 and 2.5 Å, and to H within 2.45, 2.2 and 2.25, and H to O within 1.3. An initial-state shift can have the wrong sign beside a defect: in our first 450 or so defects, r²SCAN's hole added 0.4 to 1.0 eV at a hydroxyl, and took 0.3 to 1.0 eV from a metal with trapped electrons, 0.2 ± 0.1 from a hydride's metal and 0.1 ± 0.2 from an O beside a vacancy. Beside a charged defect that was alone, with no free carriers, the shifts would be roughly 0.2 eV higher for each positive charge and lower for each negative one, which can be 100% of them, and that isn't added. The few drawn atoms leave the zero of the shifts with a hole unsure by about 0.04 eV, or 8% of a shift of 0.5 eV. In five defects' cells, a cutoff of 600 eV or four k-points moved r²SCAN's shifts by at most 0.01 eV, or 2% of their mean size. Between gases, such shifts were within about 5% of those of PySCF with all electrons, though each metal had only two or three gases. No larger cell was tried, and no second code has repeated a film. Against hydroxyls' measured O 1s shifts in eight crystalline hydroxides and oxyhydroxides, r²SCAN's were 14% (0.16 eV) off on average, mostly too small, which passes our bar of 25%. LAK's and HSE06's were 12% off. In amorphous InGaZnO₄, ZnGa₂O₄ and ZnAl₂O₄, seven separations of O 1s from a metal's line, less the same in that metal's own oxide, were 92% (0.23 eV) off in r²SCAN, which misses that bar, though the sources themselves scatter by 0.1 to 0.3 eV. The shifts of metal–metal bonds in GaSe and InSe had the right sign and were 33% too small, but are too few for a test. No shift at a vacancy or a hydride was checked. Sites with no such form, which can be most of them, give no value. Two sites that lead to one form count once, and a quantity is over those that have it in all its methods. The methods share their atoms, so they can agree on a difference that is only the sample's scatter."], "members": [{"member": "In:Ga:Zn = 1:0:1, cooled at 10 K/ps", "note": "Over 30 values, with a standard error of about 0.07. In 16, the form leaves a lasting rearrangement of the film. In 30, the form is of a sort that in HSE06 is almost never as stable as charge +1, except in Ga-rich films with no In. In 24, the form is shallow in r²SCAN, and may ionise in a larger cell. In 6, the form lies over another that a wider search found at its site. In 1, the form relaxes to another structure in HSE06.", "r²SCAN": 0.0}, {"member": "In:Ga:Zn = 5:1:6, cooled at 10 K/ps", "note": "Over 31 values, with a standard error of about 0.15. In 19, the form leaves a lasting rearrangement of the film. In 31, the form is of a sort that in HSE06 is almost never as stable as charge +1, except in Ga-rich films with no In. In 26, the form is shallow in r²SCAN, and may ionise in a larger cell. In 3, the form relaxes to another structure in HSE06. In 9, the form lies over another that a wider search found at its site."}, {"member": "In:Ga:Zn = 2:1:3, cooled at 10 K/ps", "note": "Over 29 values, with a standard error of about 0.11. In 18, the form leaves a lasting rearrangement of the film. In 29, the form is of a sort that in HSE06 is almost never as stable as charge +1, except in Ga-rich films with no In. In 16, the form is shallow in r²SCAN, and may ionise in a larger cell. In 6, the form lies over another that a wider search found at its site. In 2, the form relaxes to another structure in HSE06.", "r²SCAN": 0.24}, {"member": "In:Ga:Zn = 1:1:2, cooled at 30 K/ps", "note": "Over 33 values, with a standard error of about 0.17. In 20, the form leaves a lasting rearrangement of the film. In 33, the form is of a sort that in HSE06 is almost never as stable as charge +1, except in Ga-rich films with no In. In 1, the form relaxes to another structure in HSE06. In 17, the form is shallow in r²SCAN, and may ionise in a larger cell. In 8, the form lies over another that a wider search found at its site.", "r²SCAN": 0.0}, {"member": "In:Ga:Zn = 0:1:1, cooled at 10 K/ps", "note": "Over 33 values, with a standard error of about 0.16. In 21, the form leaves a lasting rearrangement of the film. In 33, the form is of a sort that in HSE06 is almost never as stable as charge +1, except in Ga-rich films with no In. In 6, the form lies over another that a wider search found at its site. In 2, the form is shallow in r²SCAN, and may ionise in a larger cell.", "r²SCAN": -0.33}]}, {"quantity": "the mean over a film of the change from the perfect film in the number of the cell's O with an initial-state shift of over +0.8 eV at charge −1", "methods_and_checks": ["Plane-wave PAW DFT in VASP 6.6.1, with the potentials In_d, Ga_d_GW, Zn, O and H, at 450 eV, in a periodic amorphous cell of about 72 metal atoms, made self-consistent at the one k-point (¼, ¼, ¼). Each run begins with a rough one in PBEsol, which in a charged cell gives a BRMIX warning, as it starts from neutral atoms. Every run is a single point at a structure that r²SCAN relaxed in our DFT code, in a cell that a learned potential had quenched. A defect's structure is a minimum from a search about one site. It needn't be the lowest there, nor its charge the stable one. The cell has one defect for about 100 O, and a uniform background cancels any charge. Its O are matched to the perfect film's by the least movement, which also names any vacant site, and a distance from the defect is from the nearest of that site and its H. r²SCAN and LAK are meta-GGAs, and HSE06 is a screened hybrid. A shift is a core electron's binding energy, as XPS sees it, less its element's mean in the perfect cell. An initial-state shift has no hole, and is that of the depth of r²SCAN's 1s level, for the metals too. A shift with the hole comes from the cost in total energy of taking an electron from one atom's O 1s, In 3d, Ga 2p or Zn 2p shell and out of the cell, while the valence electrons relax, without spin, and the atoms and the other core electrons are held. That cost less the 1s level's depth is set against its mean over eight O, or two atoms of that metal, drawn at random from the perfect cell, and the difference is added to the initial-state shift. A defect's cell is aligned with the perfect one on the levels of the half of the atoms that lie furthest from the defect. The atoms described are any hydroxyl's O, the nearest metal to any H on metal and, where electrons are trapped, the nearby metal or pair of metals whose spheres gain most s electrons in r²SCAN. Beside an H, those must also match the metals that hold the electrons in our DFT code. If that leaves no O or no metal, the most changed one is added, which is that within 4 Å whose 1s level the defect moves most, up or down. In, Ga and Zn count as bonded to O within 2.65, 2.35 and 2.5 Å, and to H within 2.45, 2.2 and 2.25, and H to O within 1.3. An initial-state shift can have the wrong sign beside a defect: in our first 450 or so defects, r²SCAN's hole added 0.4 to 1.0 eV at a hydroxyl, and took 0.3 to 1.0 eV from a metal with trapped electrons, 0.2 ± 0.1 from a hydride's metal and 0.1 ± 0.2 from an O beside a vacancy. Beside a charged defect that was alone, with no free carriers, the shifts would be roughly 0.2 eV higher for each positive charge and lower for each negative one, which can be 100% of them, and that isn't added. The few drawn atoms leave the zero of the shifts with a hole unsure by about 0.04 eV, or 8% of a shift of 0.5 eV. In five defects' cells, a cutoff of 600 eV or four k-points moved r²SCAN's shifts by at most 0.01 eV, or 2% of their mean size. Between gases, such shifts were within about 5% of those of PySCF with all electrons, though each metal had only two or three gases. No larger cell was tried, and no second code has repeated a film. Against hydroxyls' measured O 1s shifts in eight crystalline hydroxides and oxyhydroxides, r²SCAN's were 14% (0.16 eV) off on average, mostly too small, which passes our bar of 25%. LAK's and HSE06's were 12% off. In amorphous InGaZnO₄, ZnGa₂O₄ and ZnAl₂O₄, seven separations of O 1s from a metal's line, less the same in that metal's own oxide, were 92% (0.23 eV) off in r²SCAN, which misses that bar, though the sources themselves scatter by 0.1 to 0.3 eV. The shifts of metal–metal bonds in GaSe and InSe had the right sign and were 33% too small, but are too few for a test. No shift at a vacancy or a hydride was checked. Sites with no such form, which can be most of them, give no value. Two sites that lead to one form count once, and a quantity is over those that have it in all its methods. The methods share their atoms, so they can agree on a difference that is only the sample's scatter."], "members": [{"member": "In:Ga:Zn = 1:0:1, cooled at 10 K/ps", "note": "Over 29 values, with a standard error of about 0.06. In 29, the form is of a sort that usually isn't the lowest at this charge. In 11, the form leaves a lasting rearrangement of the film. In 1, the form is shallow in r²SCAN, and may ionise in a larger cell. In 1, the form lies over another that a wider search found at its site. In 1, the form relaxes to another structure in HSE06.", "r²SCAN": -0.03}, {"member": "In:Ga:Zn = 5:1:6, cooled at 10 K/ps", "note": "Over 28 values, with a standard error of about 0.12. In 28, the form is of a sort that usually isn't the lowest at this charge. In 8, the form leaves a lasting rearrangement of the film.", "r²SCAN": -0.11}, {"member": "In:Ga:Zn = 2:1:3, cooled at 10 K/ps", "note": "Over 28 values, with a standard error of about 0.09. In 13, the form leaves a lasting rearrangement of the film. In 28, the form is of a sort that usually isn't the lowest at this charge. In 1, the form relaxes to another structure in HSE06. In 1, the form lies over another that a wider search found at its site.", "r²SCAN": 0.07}, {"member": "In:Ga:Zn = 1:1:2, cooled at 30 K/ps", "note": "Over 33 values, with a standard error of about 0.17. In 33, the form is of a sort that usually isn't the lowest at this charge. In 13, the form leaves a lasting rearrangement of the film. In 1, the form lies over another that a wider search found at its site.", "r²SCAN": -0.03}, {"member": "In:Ga:Zn = 0:1:1, cooled at 10 K/ps", "note": "Over 34 values, with a standard error of about 0.18. In 9, the form leaves a lasting rearrangement of the film. In 34, the form is of a sort that usually isn't the lowest at this charge. In 1, the form relaxes to another structure in HSE06. In 2, the form lies over another that a wider search found at its site.", "r²SCAN": -0.76}]}, {"quantity": "the mean over a film of the Ga 2p shift of a metal with a share of the trapped electrons at charge −1 (with two electrons trapped on metals), with the hole, in eV", "methods_and_checks": ["Plane-wave PAW DFT in VASP 6.6.1, with the potentials In_d, Ga_d_GW, Zn, O and H, at 450 eV, in a periodic amorphous cell of about 72 metal atoms, made self-consistent at the one k-point (¼, ¼, ¼). Each run begins with a rough one in PBEsol, which in a charged cell gives a BRMIX warning, as it starts from neutral atoms. Every run is a single point at a structure that r²SCAN relaxed in our DFT code, in a cell that a learned potential had quenched. A defect's structure is a minimum from a search about one site. It needn't be the lowest there, nor its charge the stable one. The cell has one defect for about 100 O, and a uniform background cancels any charge. Its O are matched to the perfect film's by the least movement, which also names any vacant site, and a distance from the defect is from the nearest of that site and its H. r²SCAN and LAK are meta-GGAs, and HSE06 is a screened hybrid. A shift is a core electron's binding energy, as XPS sees it, less its element's mean in the perfect cell. An initial-state shift has no hole, and is that of the depth of r²SCAN's 1s level, for the metals too. A shift with the hole comes from the cost in total energy of taking an electron from one atom's O 1s, In 3d, Ga 2p or Zn 2p shell and out of the cell, while the valence electrons relax, without spin, and the atoms and the other core electrons are held. That cost less the 1s level's depth is set against its mean over eight O, or two atoms of that metal, drawn at random from the perfect cell, and the difference is added to the initial-state shift. A defect's cell is aligned with the perfect one on the levels of the half of the atoms that lie furthest from the defect. The atoms described are any hydroxyl's O, the nearest metal to any H on metal and, where electrons are trapped, the nearby metal or pair of metals whose spheres gain most s electrons in r²SCAN. Beside an H, those must also match the metals that hold the electrons in our DFT code. If that leaves no O or no metal, the most changed one is added, which is that within 4 Å whose 1s level the defect moves most, up or down. In, Ga and Zn count as bonded to O within 2.65, 2.35 and 2.5 Å, and to H within 2.45, 2.2 and 2.25, and H to O within 1.3. An initial-state shift can have the wrong sign beside a defect: in our first 450 or so defects, r²SCAN's hole added 0.4 to 1.0 eV at a hydroxyl, and took 0.3 to 1.0 eV from a metal with trapped electrons, 0.2 ± 0.1 from a hydride's metal and 0.1 ± 0.2 from an O beside a vacancy. Beside a charged defect that was alone, with no free carriers, the shifts would be roughly 0.2 eV higher for each positive charge and lower for each negative one, which can be 100% of them, and that isn't added. The few drawn atoms leave the zero of the shifts with a hole unsure by about 0.04 eV, or 8% of a shift of 0.5 eV. In five defects' cells, a cutoff of 600 eV or four k-points moved r²SCAN's shifts by at most 0.01 eV, or 2% of their mean size. Between gases, such shifts were within about 5% of those of PySCF with all electrons, though each metal had only two or three gases. No larger cell was tried, and no second code has repeated a film. Against hydroxyls' measured O 1s shifts in eight crystalline hydroxides and oxyhydroxides, r²SCAN's were 14% (0.16 eV) off on average, mostly too small, which passes our bar of 25%. LAK's and HSE06's were 12% off. In amorphous InGaZnO₄, ZnGa₂O₄ and ZnAl₂O₄, seven separations of O 1s from a metal's line, less the same in that metal's own oxide, were 92% (0.23 eV) off in r²SCAN, which misses that bar, though the sources themselves scatter by 0.1 to 0.3 eV. The shifts of metal–metal bonds in GaSe and InSe had the right sign and were 33% too small, but are too few for a test. No shift at a vacancy or a hydride was checked. Sites with no such form, which can be most of them, give no value. Two sites that lead to one form count once, and a quantity is over those that have it in all its methods. The methods share their atoms, so they can agree on a difference that is only the sample's scatter."], "members": [{"member": "In:Ga:Zn = 2:1:3, cooled at 10 K/ps", "note": "Over 5 values, with a standard error of about 0.09. In 1, the form is shallow in r²SCAN, and may ionise in a larger cell. In 4, the form leaves a lasting rearrangement of the film. In 2, the form lies over another that a wider search found at its site. In 5, the form is of a sort that in HSE06 is almost never as stable as charge +1, except in Ga-rich films with no In.", "r²SCAN": -0.4, "LAK": -0.45, "HSE06": -0.44}, {"member": "In:Ga:Zn = 1:1:2, cooled at 30 K/ps", "note": "Over 8 values, with a standard error of about 0.04. In 6, the form leaves a lasting rearrangement of the film. In 8, the form is of a sort that in HSE06 is almost never as stable as charge +1, except in Ga-rich films with no In. In 1, the form relaxes to another structure in HSE06. In 2, the form is shallow in r²SCAN, and may ionise in a larger cell.", "r²SCAN": -0.58, "LAK": -0.62, "HSE06": -0.64}, {"member": "In:Ga:Zn = 0:1:1, cooled at 10 K/ps", "note": "Over 38 values, with a standard error of about 0.04. In 23, the form leaves a lasting rearrangement of the film. In 38, the form is of a sort that in HSE06 is almost never as stable as charge +1, except in Ga-rich films with no In. In 1, the form is shallow in r²SCAN, and may ionise in a larger cell. In 5, the form lies over another that a wider search found at its site.", "r²SCAN": -0.52, "LAK": -0.53, "HSE06": -0.58}], "agreement": {"margin": 0.13, "all methods": {"on_each_member's_sign": {"agree": 3, "disagree": 0}, "on_each_pair's_order": {"agree": 1, "disagree": 0, "too_close_to_tell": 2}}, "LAK against r²SCAN": {"on_each_member's_sign": {"agree": 3, "disagree": 0}, "on_each_pair's_order": {"agree": 1, "disagree": 0, "too_close_to_tell": 2}, "mean_difference": -0.0333, "mean_absolute_difference_as_percent_of_the_mean_size": 6.7, "mean_absolute_difference_in_changes_between_members_as_percent_of_their_mean_size": null}, "HSE06 against r²SCAN": {"on_each_member's_sign": {"agree": 3, "disagree": 0}, "on_each_pair's_order": {"agree": 1, "disagree": 0, "too_close_to_tell": 2}, "mean_difference": -0.0533, "mean_absolute_difference_as_percent_of_the_mean_size": 10.7, "mean_absolute_difference_in_changes_between_members_as_percent_of_their_mean_size": null}}}, {"quantity": "the mean over a film of the Ga 2p shift of the most changed metal within 4 Å at charge +1, with the hole, in eV", "methods_and_checks": ["Plane-wave PAW DFT in VASP 6.6.1, with the potentials In_d, Ga_d_GW, Zn, O and H, at 450 eV, in a periodic amorphous cell of about 72 metal atoms, made self-consistent at the one k-point (¼, ¼, ¼). Each run begins with a rough one in PBEsol, which in a charged cell gives a BRMIX warning, as it starts from neutral atoms. Every run is a single point at a structure that r²SCAN relaxed in our DFT code, in a cell that a learned potential had quenched. A defect's structure is a minimum from a search about one site. It needn't be the lowest there, nor its charge the stable one. The cell has one defect for about 100 O, and a uniform background cancels any charge. Its O are matched to the perfect film's by the least movement, which also names any vacant site, and a distance from the defect is from the nearest of that site and its H. r²SCAN and LAK are meta-GGAs, and HSE06 is a screened hybrid. A shift is a core electron's binding energy, as XPS sees it, less its element's mean in the perfect cell. An initial-state shift has no hole, and is that of the depth of r²SCAN's 1s level, for the metals too. A shift with the hole comes from the cost in total energy of taking an electron from one atom's O 1s, In 3d, Ga 2p or Zn 2p shell and out of the cell, while the valence electrons relax, without spin, and the atoms and the other core electrons are held. That cost less the 1s level's depth is set against its mean over eight O, or two atoms of that metal, drawn at random from the perfect cell, and the difference is added to the initial-state shift. A defect's cell is aligned with the perfect one on the levels of the half of the atoms that lie furthest from the defect. The atoms described are any hydroxyl's O, the nearest metal to any H on metal and, where electrons are trapped, the nearby metal or pair of metals whose spheres gain most s electrons in r²SCAN. Beside an H, those must also match the metals that hold the electrons in our DFT code. If that leaves no O or no metal, the most changed one is added, which is that within 4 Å whose 1s level the defect moves most, up or down. In, Ga and Zn count as bonded to O within 2.65, 2.35 and 2.5 Å, and to H within 2.45, 2.2 and 2.25, and H to O within 1.3. An initial-state shift can have the wrong sign beside a defect: in our first 450 or so defects, r²SCAN's hole added 0.4 to 1.0 eV at a hydroxyl, and took 0.3 to 1.0 eV from a metal with trapped electrons, 0.2 ± 0.1 from a hydride's metal and 0.1 ± 0.2 from an O beside a vacancy. Beside a charged defect that was alone, with no free carriers, the shifts would be roughly 0.2 eV higher for each positive charge and lower for each negative one, which can be 100% of them, and that isn't added. The few drawn atoms leave the zero of the shifts with a hole unsure by about 0.04 eV, or 8% of a shift of 0.5 eV. In five defects' cells, a cutoff of 600 eV or four k-points moved r²SCAN's shifts by at most 0.01 eV, or 2% of their mean size. Between gases, such shifts were within about 5% of those of PySCF with all electrons, though each metal had only two or three gases. No larger cell was tried, and no second code has repeated a film. Against hydroxyls' measured O 1s shifts in eight crystalline hydroxides and oxyhydroxides, r²SCAN's were 14% (0.16 eV) off on average, mostly too small, which passes our bar of 25%. LAK's and HSE06's were 12% off. In amorphous InGaZnO₄, ZnGa₂O₄ and ZnAl₂O₄, seven separations of O 1s from a metal's line, less the same in that metal's own oxide, were 92% (0.23 eV) off in r²SCAN, which misses that bar, though the sources themselves scatter by 0.1 to 0.3 eV. The shifts of metal–metal bonds in GaSe and InSe had the right sign and were 33% too small, but are too few for a test. No shift at a vacancy or a hydride was checked. Sites with no such form, which can be most of them, give no value. Two sites that lead to one form count once, and a quantity is over those that have it in all its methods. The methods share their atoms, so they can agree on a difference that is only the sample's scatter."], "members": [{"member": "In:Ga:Zn = 2:1:3, cooled at 10 K/ps", "note": "Over 4 values, with a standard error of about 0.11. In 1, the form leaves a lasting rearrangement of the film. In 1, the form lies over another that a wider search found at its site."}, {"member": "In:Ga:Zn = 1:1:2, cooled at 30 K/ps", "note": "Over 11 values, with a standard error of about 0.06. In 1, the form leaves a lasting rearrangement of the film.", "r²SCAN": 0.24}, {"member": "In:Ga:Zn = 0:1:1, cooled at 10 K/ps", "note": "Over 18 values, with a standard error of about 0.07. In 7, the form leaves a lasting rearrangement of the film.", "LAK": 0.33, "HSE06": 0.33}]}, {"quantity": "the mean over a film of the Ga 2p shift of the nearest metal to an H on metal at charge −1, with the hole, in eV", "methods_and_checks": ["Plane-wave PAW DFT in VASP 6.6.1, with the potentials In_d, Ga_d_GW, Zn, O and H, at 450 eV, in a periodic amorphous cell of about 72 metal atoms, made self-consistent at the one k-point (¼, ¼, ¼). Each run begins with a rough one in PBEsol, which in a charged cell gives a BRMIX warning, as it starts from neutral atoms. Every run is a single point at a structure that r²SCAN relaxed in our DFT code, in a cell that a learned potential had quenched. A defect's structure is a minimum from a search about one site. It needn't be the lowest there, nor its charge the stable one. The cell has one defect for about 100 O, and a uniform background cancels any charge. Its O are matched to the perfect film's by the least movement, which also names any vacant site, and a distance from the defect is from the nearest of that site and its H. r²SCAN and LAK are meta-GGAs, and HSE06 is a screened hybrid. A shift is a core electron's binding energy, as XPS sees it, less its element's mean in the perfect cell. An initial-state shift has no hole, and is that of the depth of r²SCAN's 1s level, for the metals too. A shift with the hole comes from the cost in total energy of taking an electron from one atom's O 1s, In 3d, Ga 2p or Zn 2p shell and out of the cell, while the valence electrons relax, without spin, and the atoms and the other core electrons are held. That cost less the 1s level's depth is set against its mean over eight O, or two atoms of that metal, drawn at random from the perfect cell, and the difference is added to the initial-state shift. A defect's cell is aligned with the perfect one on the levels of the half of the atoms that lie furthest from the defect. The atoms described are any hydroxyl's O, the nearest metal to any H on metal and, where electrons are trapped, the nearby metal or pair of metals whose spheres gain most s electrons in r²SCAN. Beside an H, those must also match the metals that hold the electrons in our DFT code. If that leaves no O or no metal, the most changed one is added, which is that within 4 Å whose 1s level the defect moves most, up or down. In, Ga and Zn count as bonded to O within 2.65, 2.35 and 2.5 Å, and to H within 2.45, 2.2 and 2.25, and H to O within 1.3. An initial-state shift can have the wrong sign beside a defect: in our first 450 or so defects, r²SCAN's hole added 0.4 to 1.0 eV at a hydroxyl, and took 0.3 to 1.0 eV from a metal with trapped electrons, 0.2 ± 0.1 from a hydride's metal and 0.1 ± 0.2 from an O beside a vacancy. Beside a charged defect that was alone, with no free carriers, the shifts would be roughly 0.2 eV higher for each positive charge and lower for each negative one, which can be 100% of them, and that isn't added. The few drawn atoms leave the zero of the shifts with a hole unsure by about 0.04 eV, or 8% of a shift of 0.5 eV. In five defects' cells, a cutoff of 600 eV or four k-points moved r²SCAN's shifts by at most 0.01 eV, or 2% of their mean size. Between gases, such shifts were within about 5% of those of PySCF with all electrons, though each metal had only two or three gases. No larger cell was tried, and no second code has repeated a film. Against hydroxyls' measured O 1s shifts in eight crystalline hydroxides and oxyhydroxides, r²SCAN's were 14% (0.16 eV) off on average, mostly too small, which passes our bar of 25%. LAK's and HSE06's were 12% off. In amorphous InGaZnO₄, ZnGa₂O₄ and ZnAl₂O₄, seven separations of O 1s from a metal's line, less the same in that metal's own oxide, were 92% (0.23 eV) off in r²SCAN, which misses that bar, though the sources themselves scatter by 0.1 to 0.3 eV. The shifts of metal–metal bonds in GaSe and InSe had the right sign and were 33% too small, but are too few for a test. No shift at a vacancy or a hydride was checked. Sites with no such form, which can be most of them, give no value. Two sites that lead to one form count once, and a quantity is over those that have it in all its methods. The methods share their atoms, so they can agree on a difference that is only the sample's scatter."], "members": [{"member": "In:Ga:Zn = 2:1:3, cooled at 10 K/ps", "note": "Over 5 values, with a standard error of about 0.12. In 5, the form is of a sort that usually isn't the lowest at this charge. In 1, the form lies over another that a wider search found at its site. In 2, the form leaves a lasting rearrangement of the film."}, {"member": "In:Ga:Zn = 1:1:2, cooled at 30 K/ps", "note": "Over 9 values, with a standard error of about 0.05. In 9, the form is of a sort that usually isn't the lowest at this charge. In 3, the form leaves a lasting rearrangement of the film.", "LAK": -0.11, "HSE06": -0.13}, {"member": "In:Ga:Zn = 0:1:1, cooled at 10 K/ps", "note": "Over 9 values, with a standard error of about 0.07. In 9, the form is of a sort that usually isn't the lowest at this charge. In 3, the form leaves a lasting rearrangement of the film. In 2, the form lies over another that a wider search found at its site."}]}]}